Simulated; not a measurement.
{"material": "Ni in Ir at 850 K", "family": "solutes at the grain boundaries of liners, plugs and other chip metals", "design": {"metal": "Ir", "solute": "Ni", "kelvin": 850}, "subject": "A solute's segregation to high-angle grain boundaries of a metal", "method": "The DFT code: r²SCAN with PAW at 420 eV and Gaussian smearing of 0.2 eV, extrapolated to none, with spin where the host is Co, and a starting spin on solutes that may keep one. One solute lies in a crystal of 96 to 128 atoms, or at one of three high-angle boundaries in a periodic bicrystal of 80 to 112. The learned potential PET-OMat (or PET-MAD, for Ti, and for O and F in Co, Mo and W) picks up to four sites at each, and DFT relaxes them. The boundaries' widths, the harmonic vibrations and the thermal expansion come from such a potential. White and Coghlan's isotherm combines the sites. Each energy is corrected, from DFT's stress, for the strain that the cell would release if the grain could swell or the boundary widen. The boundary's stiffness is the potential's.", "check_against_measurements": {"summary": "No usable free energy of one solute was found measured in any of these metals, so the checks are on others. On fourteen pairs in Cu, Ni, Al, Pt and Nb, the change between two solutes was 0.28 eV off, against 0.46 for predicting no change, and on ten in Fe it was 0.55 against 0.35, mostly since P and S were 1.1 and 0.7 eV too strong, with nearly every large change in the right direction. The measured values were about 0.6 of ours, so the error grows with the strength. Four pairs in hcp metals were checked, which is too few for a verdict. Ca and Y in Mg (−0.37 and −0.25 eV) were near the −0.32 and −0.27 that we derived from single boundaries' profiles (Mouhib 2024, whose own value from the peak is about −0.16, and Robson 2016). Co and Cr in Zr were too strong by 1.2 and 0.5 eV, against tracer diffusion's −0.07 and 0 (Corvalán Moya 2007), and the cause is unchecked. In an as-grown Ru film, which needn't be at equilibrium, one impurity that segregates in our calculation wasn't enriched at the boundaries (Wang and co-workers). Nothing checks the deepest site or the added volume, and the clean boundaries' energies, which the reports print, failed a check against hot metals, by threefold in W and Mo.", "properties": {"free energy of segregation to the boundaries": {"bar": "unchecked", "least_change_taken_as_resolved": "0.7 eV"}}, "failed": {"a clean boundary's energy": "an error in a change of 0.60 in the logarithm, against a bar of 0.30 and 0.50 for predicting no change"}}, "limits": "Three ordered boundaries stand for a polycrystal's. The sites fill independently, so solutes neither attract nor repel one another, beyond their own images 5 to 10 Å away. Whether the solute would dissolve or precipitate isn't tested. A site is set aside if the boundary rebuilds around it and stays so without the solute. In the small cell one grain can slide about 1 Å towards a solute. Such sites are kept, and their number is rough. A solute with no preference comes out near −0.05 eV, since the sites that are counted can make several monolayers. The boundaries in Ti, hcp Co and Au include twins or other boundaries of low energy, since some that are more general rebuild in the potential. r²SCAN in the DFT code gives hcp Co a fault of −75 mJ/m², against a measured 27 (Korner 1983), and magnetises Pd, which is held nonmagnetic here. The causes are unchecked. A solute with spin starts from one state in each cell, and no lower one is sought. In test cells of non-magnetic metals, of which only Cu's had a grain boundary, other starts lowered none by more than 0.13 eV, except Co in Au (0.7 eV). At the twist boundaries of Ti and hcp Co, the k-mesh lacks some of the cell's symmetry along its long axis, which the DFT code may warn of. The effect wasn't measured.", "values": [{"property": "volume that one dissolved atom adds", "value": -2.894, "unit": "Å³"}, {"property": "free energy of segregation to the boundaries", "value": -0.227, "unit": "eV"}, {"property": "segregation energy at the deepest site that was calculated", "value": -0.307, "unit": "eV"}], "free_energy_of_segregation_eV_by_kelvin": {"400": -0.224, "500": -0.224, "600": -0.224, "700": -0.225, "800": -0.226, "900": -0.228}, "report": "Ir is fcc here, with a = 3.844 Å and a bulk modulus of 377 GPa.\nIn the grain, Ni (in place of one Ir, 12 neighbours at 2.70 Å and the next at 3.83) changes the volume by -2.89 Å³, or -20% of one Ir atom's. The learned potential PET-OMat relaxed that cell, and r²SCAN's forces on it were too small to ask for a further step.\nThe energy to move one Ni from the grain to each site, without vibrations, so that a negative one attracts it. The learned potential PET-OMat picked and first relaxed these sites, and r²SCAN in the DFT code relaxed them further wherever its forces asked for that. A site's number names a place in that clean boundary, and is the same for every solute in this metal. Its count can take in other sites that are nearly alike.\n  Σ5(210) tilt, clean 1.67 J/m² at 0 K:\n    -0.31 eV, counted as 6.1 sites/nm² (in place of one Ir, 0.1 Å from site 2, 10 neighbours at 2.36–2.93 Å and the next at 3.66)\n    -0.24 eV, counted as 6.1 sites/nm² (in place of one Ir, 0.1 Å from site 1, 10 neighbours at 2.36–2.98 Å and the next at 3.62)\n    -0.23 eV, counted as 12.1 sites/nm² (in place of one Ir, 0.1 Å from site 8, with like sites only 2.69 Å apart, 12 neighbours at 2.59–2.76 Å and the next at 3.77)\n    +0.13 eV, counted as 6.1 sites/nm² (interstitial, 9 neighbours at 2.33–2.69 Å and the next at 3.16)\n  Σ9(221) tilt, clean 1.33 J/m² at 0 K:\n    -0.23 eV, counted as 9.0 sites/nm² (in place of one Ir, 0.1 Å from site 2, with like sites only 2.72 Å apart, 10 neighbours at 2.51–2.71 Å and the next at 3.44)\n    -0.17 eV, counted as 9.0 sites/nm² (in place of one Ir, 0.0 Å from site 5, with like sites only 2.72 Å apart, 12 neighbours at 2.63–2.72 Å and the next at 3.80)\n    -0.03 eV, counted as 9.0 sites/nm² (in place of one Ir, 0.0 Å from site 6, with like sites only 2.70 Å apart, 12 neighbours at 2.67–2.76 Å and the next at 3.81)\n  Σ5(100) twist, clean 1.35 J/m² at 0 K:\n    -0.20 eV, counted as 21.7 sites/nm² (in place of one Ir, 0.0 Å from site 1, with like sites only 2.50 Å apart, 10 neighbours at 2.46–2.75 Å and the next at 3.49)\n    +0.01 eV, counted as 5.4 sites/nm² (in place of one Ir, 0.1 Å from site 2, 12 neighbours at 2.73–2.90 Å and the next at 3.83)\n    +0.04 eV, counted as 2.7 sites/nm² (in place of one Ir, 0.0 Å from site 4, 12 neighbours at 2.69–2.71 Å and the next at 3.83)\nTo the three boundaries together, at 850 K and a quarter of a monolayer, the free energy of segregation is -0.23 eV. It would be -0.25 without the vibrations and thermal expansion, which are the learned potential's, on the structures that it relaxed.", "cells": [{"cell": "clean grain", "k_mesh": [6, 6, 6], "energy_eV": -1290461.7079003535, "stress_GPa": [[-0.1337, -0.0, -0.0], [-0.0, -0.1337, 0.0], [-0.0, 0.0, -0.1337]], "total_site_moment_bohr_magnetons": 0.0, "start_made_by": "the ideal lattice", "start_angstrom": {"symbols": ["Ir", "Ir", "Ir", "Ir", "Ir", "Ir", "Ir", "Ir", "Ir", "Ir", "Ir", "Ir", "Ir", "Ir", "Ir", "Ir", "Ir", "Ir", "Ir", "Ir", "Ir", "Ir", "Ir", "Ir", "Ir", "Ir", "Ir", "Ir", "Ir", "Ir", "Ir", "Ir", "Ir", "Ir", "Ir", "Ir", "Ir", "Ir", "Ir", "Ir", "Ir", "Ir", "Ir", "Ir", "Ir", "Ir", "Ir", "Ir", "Ir", "Ir", "Ir", "Ir", "Ir", "Ir", "Ir", "Ir", "Ir", "Ir", "Ir", "Ir", "Ir", "Ir", "Ir", "Ir", "Ir", "Ir", "Ir", "Ir", "Ir", "Ir", "Ir", "Ir", "Ir", "Ir", "Ir", "Ir", "Ir", "Ir", "Ir", "Ir", "Ir", "Ir", "Ir", "Ir", "Ir", "Ir", "Ir", "Ir", "Ir", "Ir", "Ir", "Ir", "Ir", "Ir", "Ir", "Ir", "Ir", "Ir", "Ir", "Ir", "Ir", "Ir", "Ir", "Ir", "Ir", "Ir", "Ir", "Ir"], "cell": [[11.5329, 0.0, 0.0], [0.0, 11.5329, 0.0], [0.0, 0.0, 11.5329]], "positions": [[0.0, 0.0, 0.0], [0.0, 1.92215, 1.92215], [1.92215, 0.0, 1.92215], [1.92215, 1.92215, 0.0], [0.0, 0.0, 3.8443], [0.0, 1.92215, 5.76645], [1.92215, 0.0, 5.76645], [1.92215, 1.92215, 3.8443], [0.0, 0.0, 7.6886], [0.0, 1.92215, 9.61075], [1.92215, 0.0, 9.61075], [1.92215, 1.92215, 7.6886], [0.0, 3.8443, 0.0], [0.0, 5.76645, 1.92215], [1.92215, 3.8443, 1.92215], [1.92215, 5.76645, 0.0], [0.0, 3.8443, 3.8443], [0.0, 5.76645, 5.76645], [1.92215, 3.8443, 5.76645], [1.92215, 5.76645, 3.8443], [0.0, 3.8443, 7.6886], [0.0, 5.76645, 9.61075], [1.92215, 3.8443, 9.61075], [1.92215, 5.76645, 7.6886], [0.0, 7.6886, 0.0], [0.0, 9.61075, 1.92215], [1.92215, 7.6886, 1.92215], [1.92215, 9.61075, 0.0], [0.0, 7.6886, 3.8443], [0.0, 9.61075, 5.76645], [1.92215, 7.6886, 5.76645], [1.92215, 9.61075, 3.8443], [0.0, 7.6886, 7.6886], [0.0, 9.61075, 9.61075], [1.92215, 7.6886, 9.61075], [1.92215, 9.61075, 7.6886], [3.8443, 0.0, 0.0], [3.8443, 1.92215, 1.92215], [5.76645, 0.0, 1.92215], [5.76645, 1.92215, 0.0], [3.8443, 0.0, 3.8443], [3.8443, 1.92215, 5.76645], [5.76645, 0.0, 5.76645], [5.76645, 1.92215, 3.8443], [3.8443, 0.0, 7.6886], [3.8443, 1.92215, 9.61075], [5.76645, 0.0, 9.61075], [5.76645, 1.92215, 7.6886], [3.8443, 3.8443, 0.0], [3.8443, 5.76645, 1.92215], [5.76645, 3.8443, 1.92215], [5.76645, 5.76645, 0.0], [3.8443, 3.8443, 3.8443], [3.8443, 5.76645, 5.76645], [5.76645, 3.8443, 5.76645], [5.76645, 5.76645, 3.8443], [3.8443, 3.8443, 7.6886], [3.8443, 5.76645, 9.61075], [5.76645, 3.8443, 9.61075], [5.76645, 5.76645, 7.6886], [3.8443, 7.6886, 0.0], [3.8443, 9.61075, 1.92215], [5.76645, 7.6886, 1.92215], [5.76645, 9.61075, 0.0], [3.8443, 7.6886, 3.8443], [3.8443, 9.61075, 5.76645], [5.76645, 7.6886, 5.76645], [5.76645, 9.61075, 3.8443], [3.8443, 7.6886, 7.6886], [3.8443, 9.61075, 9.61075], [5.76645, 7.6886, 9.61075], [5.76645, 9.61075, 7.6886], [7.6886, 0.0, 0.0], [7.6886, 1.92215, 1.92215], [9.61075, 0.0, 1.92215], [9.61075, 1.92215, 0.0], [7.6886, 0.0, 3.8443], [7.6886, 1.92215, 5.76645], [9.61075, 0.0, 5.76645], [9.61075, 1.92215, 3.8443], [7.6886, 0.0, 7.6886], [7.6886, 1.92215, 9.61075], [9.61075, 0.0, 9.61075], [9.61075, 1.92215, 7.6886], [7.6886, 3.8443, 0.0], [7.6886, 5.76645, 1.92215], [9.61075, 3.8443, 1.92215], [9.61075, 5.76645, 0.0], [7.6886, 3.8443, 3.8443], [7.6886, 5.76645, 5.76645], [9.61075, 3.8443, 5.76645], [9.61075, 5.76645, 3.8443], [7.6886, 3.8443, 7.6886], [7.6886, 5.76645, 9.61075], [9.61075, 3.8443, 9.61075], [9.61075, 5.76645, 7.6886], [7.6886, 7.6886, 0.0], [7.6886, 9.61075, 1.92215], [9.61075, 7.6886, 1.92215], [9.61075, 9.61075, 0.0], [7.6886, 7.6886, 3.8443], [7.6886, 9.61075, 5.76645], [9.61075, 7.6886, 5.76645], [9.61075, 9.61075, 3.8443], [7.6886, 7.6886, 7.6886], [7.6886, 9.61075, 9.61075], [9.61075, 7.6886, 9.61075], [9.61075, 9.61075, 7.6886]]}, "relaxed_by_dft_angstrom": {"symbols": ["Ir", "Ir", "Ir", "Ir", "Ir", "Ir", "Ir", "Ir", "Ir", "Ir", "Ir", "Ir", "Ir", "Ir", "Ir", "Ir", "Ir", "Ir", "Ir", "Ir", "Ir", "Ir", "Ir", "Ir", "Ir", "Ir", "Ir", "Ir", "Ir", "Ir", "Ir", "Ir", "Ir", "Ir", "Ir", "Ir", "Ir", "Ir", "Ir", "Ir", "Ir", "Ir", "Ir", "Ir", "Ir", "Ir", "Ir", "Ir", "Ir", "Ir", "Ir", "Ir", "Ir", "Ir", "Ir", "Ir", "Ir", "Ir", "Ir", "Ir", "Ir", "Ir", "Ir", "Ir", "Ir", "Ir", "Ir", "Ir", "Ir", "Ir", "Ir", "Ir", "Ir", "Ir", "Ir", "Ir", "Ir", "Ir", "Ir", "Ir", "Ir", "Ir", "Ir", "Ir", "Ir", "Ir", "Ir", "Ir", "Ir", "Ir", "Ir", "Ir", "Ir", "Ir", "Ir", "Ir", "Ir", "Ir", "Ir", "Ir", "Ir", "Ir", "Ir", "Ir", "Ir", "Ir", "Ir", "Ir"], "cell": [[11.5329, 0.0, 0.0], [0.0, 11.5329, 0.0], [0.0, 0.0, 11.5329]], "positions": [[-0.0, -0.0, -0.0], [-0.0, 1.92215, 1.92215], [1.92215, -0.0, 1.92215], [1.92215, 1.92215, -0.0], [-0.0, -0.0, 3.8443], [-0.0, 1.92215, 5.76645], [1.92215, -0.0, 5.76645], [1.92215, 1.92215, 3.8443], [-0.0, -0.0, 7.6886], [-0.0, 1.92215, 9.61075], [1.92215, -0.0, 9.61075], [1.92215, 1.92215, 7.6886], [-0.0, 3.8443, -0.0], [-0.0, 5.76645, 1.92215], [1.92215, 3.8443, 1.92215], [1.92215, 5.76645, -0.0], [-0.0, 3.8443, 3.8443], [-0.0, 5.76645, 5.76645], [1.92215, 3.8443, 5.76645], [1.92215, 5.76645, 3.8443], [-0.0, 3.8443, 7.6886], [-0.0, 5.76645, 9.61075], [1.92215, 3.8443, 9.61075], [1.92215, 5.76645, 7.6886], [-0.0, 7.6886, -0.0], [-0.0, 9.61075, 1.92215], [1.92215, 7.6886, 1.92215], [1.92215, 9.61075, -0.0], [-0.0, 7.6886, 3.8443], [-0.0, 9.61075, 5.76645], [1.92215, 7.6886, 5.76645], [1.92215, 9.61075, 3.8443], [-0.0, 7.6886, 7.6886], [-0.0, 9.61075, 9.61075], [1.92215, 7.6886, 9.61075], [1.92215, 9.61075, 7.6886], [3.8443, -0.0, -0.0], [3.8443, 1.92215, 1.92215], [5.76645, -0.0, 1.92215], [5.76645, 1.92215, -0.0], [3.8443, -0.0, 3.8443], [3.8443, 1.92215, 5.76645], [5.76645, -0.0, 5.76645], [5.76645, 1.92215, 3.8443], [3.8443, -0.0, 7.6886], [3.8443, 1.92215, 9.61075], [5.76645, -0.0, 9.61075], [5.76645, 1.92215, 7.6886], [3.8443, 3.8443, -0.0], [3.8443, 5.76645, 1.92215], [5.76645, 3.8443, 1.92215], [5.76645, 5.76645, -0.0], [3.8443, 3.8443, 3.8443], [3.8443, 5.76645, 5.76645], [5.76645, 3.8443, 5.76645], [5.76645, 5.76645, 3.8443], [3.8443, 3.8443, 7.6886], [3.8443, 5.76645, 9.61075], [5.76645, 3.8443, 9.61075], [5.76645, 5.76645, 7.6886], [3.8443, 7.6886, -0.0], [3.8443, 9.61075, 1.92215], [5.76645, 7.6886, 1.92215], [5.76645, 9.61075, -0.0], [3.8443, 7.6886, 3.8443], [3.8443, 9.61075, 5.76645], [5.76645, 7.6886, 5.76645], [5.76645, 9.61075, 3.8443], [3.8443, 7.6886, 7.6886], [3.8443, 9.61075, 9.61075], [5.76645, 7.6886, 9.61075], [5.76645, 9.61075, 7.6886], [7.6886, -0.0, -0.0], [7.6886, 1.92215, 1.92215], [9.61075, -0.0, 1.92215], [9.61075, 1.92215, -0.0], [7.6886, -0.0, 3.8443], [7.6886, 1.92215, 5.76645], [9.61075, -0.0, 5.76645], [9.61075, 1.92215, 3.8443], [7.6886, -0.0, 7.6886], [7.6886, 1.92215, 9.61075], [9.61075, -0.0, 9.61075], [9.61075, 1.92215, 7.6886], [7.6886, 3.8443, -0.0], [7.6886, 5.76645, 1.92215], [9.61075, 3.8443, 1.92215], [9.61075, 5.76645, -0.0], [7.6886, 3.8443, 3.8443], [7.6886, 5.76645, 5.76645], [9.61075, 3.8443, 5.76645], [9.61075, 5.76645, 3.8443], [7.6886, 3.8443, 7.6886], [7.6886, 5.76645, 9.61075], [9.61075, 3.8443, 9.61075], [9.61075, 5.76645, 7.6886], [7.6886, 7.6886, -0.0], [7.6886, 9.61075, 1.92215], [9.61075, 7.6886, 1.92215], [9.61075, 9.61075, -0.0], [7.6886, 7.6886, 3.8443], [7.6886, 9.61075, 5.76645], [9.61075, 7.6886, 5.76645], [9.61075, 9.61075, 3.8443], [7.6886, 7.6886, 7.6886], [7.6886, 9.61075, 9.61075], [9.61075, 7.6886, 9.61075], [9.61075, 9.61075, 7.6886]]}}, {"cell": "grain with one Ni", "site": "in place of one Ir, 12 neighbours at 2.70 Å and the next at 3.83", "energy_from_the_grain_eV": 0.0, "k_mesh": [6, 6, 6], "energy_eV": -1284358.0801614404, "stress_GPa": [[0.5783, -0.0, -0.0], [-0.0, 0.5783, -0.0], [-0.0, -0.0, 0.5783]], "total_site_moment_bohr_magnetons": 0.0, "start_made_by": "relaxation in the learned potential PET-OMat", "start_angstrom": {"symbols": ["Ni", "Ir", "Ir", "Ir", "Ir", "Ir", "Ir", "Ir", "Ir", "Ir", "Ir", "Ir", "Ir", "Ir", "Ir", "Ir", "Ir", "Ir", "Ir", "Ir", "Ir", "Ir", "Ir", "Ir", "Ir", "Ir", "Ir", "Ir", "Ir", "Ir", "Ir", "Ir", "Ir", "Ir", "Ir", "Ir", "Ir", "Ir", "Ir", "Ir", "Ir", "Ir", "Ir", "Ir", "Ir", "Ir", "Ir", "Ir", "Ir", "Ir", "Ir", "Ir", "Ir", "Ir", "Ir", "Ir", "Ir", "Ir", "Ir", "Ir", "Ir", "Ir", "Ir", "Ir", "Ir", "Ir", "Ir", "Ir", "Ir", "Ir", "Ir", "Ir", "Ir", "Ir", "Ir", "Ir", "Ir", "Ir", "Ir", "Ir", "Ir", "Ir", "Ir", "Ir", "Ir", "Ir", "Ir", "Ir", "Ir", "Ir", "Ir", "Ir", "Ir", "Ir", "Ir", "Ir", "Ir", "Ir", "Ir", "Ir", "Ir", "Ir", "Ir", "Ir", "Ir", "Ir", "Ir", "Ir"], "cell": [[11.5329, 0.0, 0.0], [0.0, 11.5329, 0.0], [0.0, 0.0, 11.5329]], "positions": [[0.001142, 0.002503, 0.005775], [0.001142, 1.914943, 1.918215], [1.913581, 0.002503, 1.918215], [1.913581, 1.914943, 0.005775], [0.001142, 0.002503, 3.83761], [0.001142, 1.92379, 5.772225], [1.922429, 0.002503, 5.772225], [1.923035, 1.924397, 3.848391], [0.001142, 0.002503, 7.70684], [0.001142, 1.914943, 9.626235], [1.913581, 0.002503, 9.626235], [1.923035, 1.924397, 7.696059], [0.001142, 3.834338, 0.005775], [0.001142, 5.768953, 1.927062], [1.923035, 3.845119, 1.927669], [1.922429, 5.768953, 0.005775], [0.001142, 3.838669, 3.84194], [0.001142, 5.768953, 5.772225], [1.923327, 3.847918, 5.772225], [1.923327, 5.768953, 3.85119], [0.001142, 3.838669, 7.70251], [0.001142, 5.768953, 9.617388], [1.923035, 3.845119, 9.616781], [1.923327, 5.768953, 7.69326], [0.001142, 7.703568, 0.005775], [0.001142, 9.622963, 1.918215], [1.923035, 7.692787, 1.927669], [1.913581, 9.622963, 0.005775], [0.001142, 7.699238, 3.84194], [0.001142, 9.614116, 5.772225], [1.923327, 7.689988, 5.772225], [1.923035, 9.613509, 3.848391], [0.001142, 7.699238, 7.70251], [0.001142, 9.622963, 9.626235], [1.923035, 7.692787, 9.616781], [1.923035, 9.613509, 7.696059], [3.832977, 0.002503, 0.005775], [3.843758, 1.924397, 1.927669], [5.767592, 0.002503, 1.927062], [5.767592, 1.92379, 0.005775], [3.837307, 0.002503, 3.84194], [3.846557, 1.924689, 5.772225], [5.767592, 0.002503, 5.772225], [5.767592, 1.924689, 3.85119], [3.837307, 0.002503, 7.70251], [3.843758, 1.924397, 9.616781], [5.767592, 0.002503, 9.617388], [5.767592, 1.924689, 7.69326], [3.837307, 3.838669, 0.005775], [3.846557, 5.768953, 1.927961], [5.767592, 3.847918, 1.927961], [5.767592, 5.768953, 0.005775], [3.844724, 3.846086, 3.849358], [3.846062, 5.768953, 5.772225], [5.767592, 3.847424, 5.772225], [5.767592, 5.768953, 3.850695], [3.844724, 3.846086, 7.695092], [3.846557, 5.768953, 9.616489], [5.767592, 3.847918, 9.616489], [5.767592, 5.768953, 7.693754], [3.837307, 7.699238, 0.005775], [3.843758, 9.613509, 1.927669], [5.767592, 7.689988, 1.927961], [5.767592, 9.614116, 0.005775], [3.844724, 7.691821, 3.849358], [3.846557, 9.613218, 5.772225], [5.767592, 7.690483, 5.772225], [5.767592, 9.613218, 3.85119], [3.844724, 7.691821, 7.695092], [3.843758, 9.613509, 9.616781], [5.767592, 7.689988, 9.616489], [5.767592, 9.613218, 7.69326], [7.702206, 0.002503, 0.005775], [7.691426, 1.924397, 1.927669], [9.621602, 0.002503, 1.918215], [9.621602, 1.914943, 0.005775], [7.697876, 0.002503, 3.84194], [7.688627, 1.924689, 5.772225], [9.612754, 0.002503, 5.772225], [9.612148, 1.924397, 3.848391], [7.697876, 0.002503, 7.70251], [7.691426, 1.924397, 9.616781], [9.621602, 0.002503, 9.626235], [9.612148, 1.924397, 7.696059], [7.697876, 3.838669, 0.005775], [7.688627, 5.768953, 1.927961], [9.612148, 3.845119, 1.927669], [9.612754, 5.768953, 0.005775], [7.690459, 3.846086, 3.849358], [7.689121, 5.768953, 5.772225], [9.611856, 3.847918, 5.772225], [9.611856, 5.768953, 3.85119], [7.690459, 3.846086, 7.695092], [7.688627, 5.768953, 9.616489], [9.612148, 3.845119, 9.616781], [9.611856, 5.768953, 7.69326], [7.697876, 7.699238, 0.005775], [7.691426, 9.613509, 1.927669], [9.612148, 7.692787, 1.927669], [9.621602, 9.622963, 0.005775], [7.690459, 7.691821, 3.849358], [7.688627, 9.613218, 5.772225], [9.611856, 7.689988, 5.772225], [9.612148, 9.613509, 3.848391], [7.690459, 7.691821, 7.695092], [7.691426, 9.613509, 9.616781], [9.612148, 7.692787, 9.616781], [9.612148, 9.613509, 7.696059]]}, "relaxed_by_dft_angstrom": {"symbols": ["Ni", "Ir", "Ir", "Ir", "Ir", "Ir", "Ir", "Ir", "Ir", "Ir", "Ir", "Ir", "Ir", "Ir", "Ir", "Ir", "Ir", "Ir", "Ir", "Ir", "Ir", "Ir", "Ir", "Ir", "Ir", "Ir", "Ir", "Ir", "Ir", "Ir", "Ir", "Ir", "Ir", "Ir", "Ir", "Ir", "Ir", "Ir", "Ir", "Ir", "Ir", "Ir", "Ir", "Ir", "Ir", "Ir", "Ir", "Ir", "Ir", "Ir", "Ir", "Ir", "Ir", "Ir", "Ir", "Ir", "Ir", "Ir", "Ir", "Ir", "Ir", "Ir", "Ir", "Ir", "Ir", "Ir", "Ir", "Ir", "Ir", "Ir", "Ir", "Ir", "Ir", "Ir", "Ir", "Ir", "Ir", "Ir", "Ir", "Ir", "Ir", "Ir", "Ir", "Ir", "Ir", "Ir", "Ir", "Ir", "Ir", "Ir", "Ir", "Ir", "Ir", "Ir", "Ir", "Ir", "Ir", "Ir", "Ir", "Ir", "Ir", "Ir", "Ir", "Ir", "Ir", "Ir", "Ir", "Ir"], "cell": [[11.5329, 0.0, 0.0], [0.0, 11.5329, 0.0], [0.0, 0.0, 11.5329]], "positions": [[0.001142, 0.002503, 0.005775], [0.001142, 1.914943, 1.918215], [1.913582, 0.002503, 1.918215], [1.913582, 1.914943, 0.005775], [0.001142, 0.002503, 3.83761], [0.001142, 1.92379, 5.772225], [1.922429, 0.002503, 5.772225], [1.923036, 1.924397, 3.848391], [0.001142, 0.002503, 7.70684], [0.001142, 1.914943, 9.626235], [1.913582, 0.002503, 9.626235], [1.923036, 1.924397, 7.696059], [0.001142, 3.834338, 0.005775], [0.001142, 5.768953, 1.927062], [1.923036, 3.845119, 1.927669], [1.922429, 5.768953, 0.005775], [0.001142, 3.838668, 3.84194], [0.001142, 5.768953, 5.772225], [1.923327, 3.847918, 5.772225], [1.923327, 5.768953, 3.85119], [0.001142, 3.838668, 7.70251], [0.001142, 5.768953, 9.617388], [1.923036, 3.845119, 9.616781], [1.923327, 5.768953, 7.69326], [0.001142, 7.703568, 0.005775], [0.001142, 9.622963, 1.918215], [1.923036, 7.692787, 1.927669], [1.913582, 9.622963, 0.005775], [0.001142, 7.699238, 3.84194], [0.001142, 9.614116, 5.772225], [1.923327, 7.689988, 5.772225], [1.923036, 9.613509, 3.848391], [0.001142, 7.699238, 7.70251], [0.001142, 9.622963, 9.626235], [1.923036, 7.692787, 9.616781], [1.923036, 9.613509, 7.696059], [3.832977, 0.002503, 0.005775], [3.843758, 1.924397, 1.927669], [5.767592, 0.002503, 1.927062], [5.767592, 1.92379, 0.005775], [3.837307, 0.002503, 3.84194], [3.846557, 1.924689, 5.772225], [5.767592, 0.002503, 5.772225], [5.767592, 1.924689, 3.85119], [3.837307, 0.002503, 7.70251], [3.843758, 1.924397, 9.616781], [5.767592, 0.002503, 9.617388], [5.767592, 1.924689, 7.69326], [3.837307, 3.838668, 0.005775], [3.846557, 5.768953, 1.927961], [5.767592, 3.847918, 1.927961], [5.767592, 5.768953, 0.005775], [3.844724, 3.846086, 3.849358], [3.846062, 5.768953, 5.772225], [5.767592, 3.847424, 5.772225], [5.767592, 5.768953, 3.850695], [3.844724, 3.846086, 7.695092], [3.846557, 5.768953, 9.616489], [5.767592, 3.847918, 9.616489], [5.767592, 5.768953, 7.693754], [3.837307, 7.699238, 0.005775], [3.843758, 9.613509, 1.927669], [5.767592, 7.689988, 1.927961], [5.767592, 9.614116, 0.005775], [3.844724, 7.69182, 3.849358], [3.846557, 9.613217, 5.772225], [5.767592, 7.690483, 5.772225], [5.767592, 9.613217, 3.85119], [3.844724, 7.69182, 7.695092], [3.843758, 9.613509, 9.616781], [5.767592, 7.689988, 9.616489], [5.767592, 9.613217, 7.69326], [7.702207, 0.002503, 0.005775], [7.691426, 1.924397, 1.927669], [9.621602, 0.002503, 1.918215], [9.621602, 1.914943, 0.005775], [7.697876, 0.002503, 3.84194], [7.688627, 1.924689, 5.772225], [9.612755, 0.002503, 5.772225], [9.612148, 1.924397, 3.848391], [7.697876, 0.002503, 7.70251], [7.691426, 1.924397, 9.616781], [9.621602, 0.002503, 9.626235], [9.612148, 1.924397, 7.696059], [7.697876, 3.838668, 0.005775], [7.688627, 5.768953, 1.927961], [9.612148, 3.845119, 1.927669], [9.612755, 5.768953, 0.005775], [7.690459, 3.846086, 3.849358], [7.689121, 5.768953, 5.772225], [9.611856, 3.847918, 5.772225], [9.611856, 5.768953, 3.85119], [7.690459, 3.846086, 7.695092], [7.688627, 5.768953, 9.616489], [9.612148, 3.845119, 9.616781], [9.611856, 5.768953, 7.69326], [7.697876, 7.699238, 0.005775], [7.691426, 9.613509, 1.927669], [9.612148, 7.692787, 1.927669], [9.621602, 9.622963, 0.005775], [7.690459, 7.69182, 3.849358], [7.688627, 9.613217, 5.772225], [9.611856, 7.689988, 5.772225], [9.612148, 9.613509, 3.848391], [7.690459, 7.69182, 7.695092], [7.691426, 9.613509, 9.616781], [9.612148, 7.692787, 9.616781], [9.612148, 9.613509, 7.696059]]}}, {"cell": "clean Σ5(210) tilt boundary", "k_mesh": [4, 4, 2], "energy_eV": -1051473.5005912539, "stress_GPa": [[4.3526, 0.0093, -0.1325], [0.0093, 4.9771, -0.5506], [-0.1325, -0.5506, -0.8542]], "total_site_moment_bohr_magnetons": 0.0, "start_made_by": "relaxation in the learned potential PET-OMat", "start_angstrom": {"symbols": ["Ir", "Ir", "Ir", "Ir", "Ir", "Ir", "Ir", "Ir", "Ir", "Ir", "Ir", "Ir", "Ir", "Ir", "Ir", "Ir", "Ir", "Ir", "Ir", "Ir", "Ir", "Ir", "Ir", "Ir", "Ir", "Ir", "Ir", "Ir", "Ir", "Ir", "Ir", "Ir", "Ir", "Ir", "Ir", "Ir", "Ir", "Ir", "Ir", "Ir", "Ir", "Ir", "Ir", "Ir", "Ir", "Ir", "Ir", "Ir", "Ir", "Ir", "Ir", "Ir", "Ir", "Ir", "Ir", "Ir", "Ir", "Ir", "Ir", "Ir", "Ir", "Ir", "Ir", "Ir", "Ir", "Ir", "Ir", "Ir", "Ir", "Ir", "Ir", "Ir", "Ir", "Ir", "Ir", "Ir", "Ir", "Ir", "Ir", "Ir", "Ir", "Ir", "Ir", "Ir", "Ir", "Ir", "Ir", "Ir"], "cell": [[7.6886, 0.0, 0.0], [0.0, 8.596116, 0.0], [1.890114, -0.787977, 19.69206]], "positions": [[5.745089, 3.503248, 15.555771], [5.747424, 0.955729, 16.19717], [3.823644, 2.66085, 17.117439], [3.823365, 0.11737, 18.029207], [5.74536, 1.806899, 18.804414], [9.588914, -0.77176, 19.70333], [1.931605, 1.735617, 0.910186], [3.853599, 3.425146, 1.685393], [3.85332, 0.881667, 2.597161], [1.929541, 2.586787, 3.51743], [1.931875, 0.039269, 4.158829], [3.830864, 1.742707, 14.346239], [5.760221, 3.463011, 13.145209], [1.914911, 0.926556, 12.472252], [3.837182, 2.613787, 11.614304], [3.838353, 0.076797, 10.681749], [1.916332, 1.771258, 9.8573], [3.838612, 3.46572, 9.032851], [3.839782, 0.92873, 8.100296], [5.762053, 2.61596, 7.242348], [1.916743, 0.079505, 6.569391], [3.8461, 1.79981, 5.368361], [7.667239, 7.801306, 15.555771], [7.669574, 5.253787, 16.19717], [5.745794, 6.958908, 17.117439], [5.745515, 4.415428, 18.029207], [7.66751, 6.104957, 18.804414], [3.822464, 3.526299, 19.70333], [3.853755, 6.033675, 0.910186], [5.775749, 7.723204, 1.685393], [5.77547, 5.179725, 2.597161], [3.851691, 6.884845, 3.51743], [3.854025, 4.337327, 4.158829], [5.753014, 6.040765, 14.346239], [7.682371, 7.761069, 13.145209], [3.837061, 5.224614, 12.472252], [5.759332, 6.911845, 11.614304], [5.760503, 4.374855, 10.681749], [3.838482, 6.069316, 9.8573], [5.760762, 7.763778, 9.032851], [5.761932, 5.226788, 8.100296], [7.684203, 6.914018, 7.242348], [3.838893, 4.377563, 6.569391], [5.76825, 6.097868, 5.368361], [1.900789, 3.503248, 15.555771], [1.903124, 0.955729, 16.19717], [7.667944, 2.66085, 17.117439], [7.667665, 0.11737, 18.029207], [1.90106, 1.806899, 18.804414], [5.744614, -0.77176, 19.70333], [5.775905, 1.735617, 0.910186], [7.697899, 3.425146, 1.685393], [7.69762, 0.881667, 2.597161], [5.773841, 2.586787, 3.51743], [5.776175, 0.039269, 4.158829], [7.675164, 1.742707, 14.346239], [1.915921, 3.463011, 13.145209], [5.759211, 0.926556, 12.472252], [7.681482, 2.613787, 11.614304], [7.682653, 0.076797, 10.681749], [5.760632, 1.771258, 9.8573], [7.682912, 3.46572, 9.032851], [7.684082, 0.92873, 8.100296], [1.917753, 2.61596, 7.242348], [5.761043, 0.079505, 6.569391], [7.6904, 1.79981, 5.368361], [3.822939, 7.801306, 15.555771], [3.825274, 5.253787, 16.19717], [1.901494, 6.958908, 17.117439], [1.901215, 4.415428, 18.029207], [3.82321, 6.104957, 18.804414], [7.666764, 3.526299, 19.70333], [7.698055, 6.033675, 0.910186], [1.931449, 7.723204, 1.685393], [1.93117, 5.179725, 2.597161], [7.695991, 6.884845, 3.51743], [7.698325, 4.337327, 4.158829], [1.908714, 6.040765, 14.346239], [3.838071, 7.761069, 13.145209], [7.681361, 5.224614, 12.472252], [1.915032, 6.911845, 11.614304], [1.916203, 4.374855, 10.681749], [7.682782, 6.069316, 9.8573], [1.916462, 7.763778, 9.032851], [1.917632, 5.226788, 8.100296], [3.839903, 6.914018, 7.242348], [7.683193, 4.377563, 6.569391], [1.92395, 6.097868, 5.368361]]}, "relaxed_by_dft_angstrom": {"symbols": ["Ir", "Ir", "Ir", "Ir", "Ir", "Ir", "Ir", "Ir", "Ir", "Ir", "Ir", "Ir", "Ir", "Ir", "Ir", "Ir", "Ir", "Ir", "Ir", "Ir", "Ir", "Ir", "Ir", "Ir", "Ir", "Ir", "Ir", "Ir", "Ir", "Ir", "Ir", "Ir", "Ir", "Ir", "Ir", "Ir", "Ir", "Ir", "Ir", "Ir", "Ir", "Ir", "Ir", "Ir", "Ir", "Ir", "Ir", "Ir", "Ir", "Ir", "Ir", "Ir", "Ir", "Ir", "Ir", "Ir", "Ir", "Ir", "Ir", "Ir", "Ir", "Ir", "Ir", "Ir", "Ir", "Ir", "Ir", "Ir", "Ir", "Ir", "Ir", "Ir", "Ir", "Ir", "Ir", "Ir", "Ir", "Ir", "Ir", "Ir", "Ir", "Ir", "Ir", "Ir", "Ir", "Ir", "Ir", "Ir"], "cell": [[7.6886, 0.0, 0.0], [0.0, 8.596116, 0.0], [1.890114, -0.787977, 19.69206]], "positions": [[5.74507, 3.507151, 15.552543], [5.747005, 0.956034, 16.211395], [3.823816, 2.675228, 17.130633], [3.823173, 0.119091, 18.03017], [5.745044, 1.812595, 18.803664], [9.588914, -0.771759, 19.70333], [1.93192, 1.729922, 0.910936], [3.853791, 3.423425, 1.68443], [3.853148, 0.867288, 2.583967], [1.929959, 2.586482, 3.503205], [1.931894, 0.035366, 4.162057], [3.831095, 1.735178, 14.336162], [5.760134, 3.450643, 13.148311], [1.9144, 0.919624, 12.457436], [3.837119, 2.622709, 11.604818], [3.838188, 0.066675, 10.683471], [1.916332, 1.771258, 9.8573], [3.838776, 3.475842, 9.031129], [3.839846, 0.919807, 8.109782], [5.762564, 2.622892, 7.257164], [1.91683, 0.091873, 6.566289], [3.84587, 1.807338, 5.378438], [7.66722, 7.805209, 15.552543], [7.669155, 5.254092, 16.211395], [5.745966, 6.973286, 17.130633], [5.745323, 4.417149, 18.03017], [7.667194, 6.110653, 18.803664], [3.822464, 3.526299, 19.70333], [3.85407, 6.02798, 0.910936], [5.775941, 7.721483, 1.68443], [5.775298, 5.165346, 2.583967], [3.852109, 6.88454, 3.503205], [3.854044, 4.333424, 4.162057], [5.753245, 6.033236, 14.336162], [7.682284, 7.748701, 13.148311], [3.83655, 5.217682, 12.457436], [5.759269, 6.920767, 11.604818], [5.760338, 4.364733, 10.683471], [3.838482, 6.069316, 9.8573], [5.760926, 7.7739, 9.031129], [5.761996, 5.217865, 8.109782], [7.684714, 6.92095, 7.257164], [3.83898, 4.389931, 6.566289], [5.76802, 6.105396, 5.378438], [1.90077, 3.507151, 15.552543], [1.902705, 0.956034, 16.211395], [7.668116, 2.675228, 17.130633], [7.667473, 0.119091, 18.03017], [1.900744, 1.812595, 18.803664], [5.744614, -0.771759, 19.70333], [5.77622, 1.729922, 0.910936], [7.698091, 3.423425, 1.68443], [7.697448, 0.867288, 2.583967], [5.774259, 2.586482, 3.503205], [5.776194, 0.035366, 4.162057], [7.675395, 1.735178, 14.336162], [1.915834, 3.450643, 13.148311], [5.7587, 0.919624, 12.457436], [7.681419, 2.622709, 11.604818], [7.682488, 0.066675, 10.683471], [5.760632, 1.771258, 9.8573], [7.683076, 3.475842, 9.031129], [7.684146, 0.919807, 8.109782], [1.918264, 2.622892, 7.257164], [5.76113, 0.091873, 6.566289], [7.69017, 1.807338, 5.378438], [3.82292, 7.805209, 15.552543], [3.824855, 5.254092, 16.211395], [1.901666, 6.973286, 17.130633], [1.901023, 4.417149, 18.03017], [3.822894, 6.110653, 18.803664], [7.666764, 3.526299, 19.70333], [7.69837, 6.02798, 0.910936], [1.931641, 7.721483, 1.68443], [1.930998, 5.165346, 2.583967], [7.696409, 6.88454, 3.503205], [7.698344, 4.333424, 4.162057], [1.908945, 6.033236, 14.336162], [3.837984, 7.748701, 13.148311], [7.68085, 5.217682, 12.457436], [1.914969, 6.920767, 11.604818], [1.916038, 4.364733, 10.683471], [7.682782, 6.069316, 9.8573], [1.916626, 7.7739, 9.031129], [1.917696, 5.217865, 8.109782], [3.840414, 6.92095, 7.257164], [7.68328, 4.389931, 6.566289], [1.92372, 6.105396, 5.378438]]}}, {"cell": "Σ5(210) tilt boundary with one Ni", "site": "in place of one Ir, 0.1 Å from site 2, 10 neighbours at 2.36–2.93 Å and the next at 3.66", "energy_from_the_grain_eV": -0.307, "k_mesh": [4, 4, 2], "energy_eV": -1045370.161500157, "stress_GPa": [[5.0525, 0.0047, -0.1255], [0.0047, 5.6734, -0.2945], [-0.1255, -0.2945, 0.9109]], "total_site_moment_bohr_magnetons": 0.0, "start_made_by": "relaxation in the learned potential PET-OMat", "start_angstrom": {"symbols": ["Ir", "Ir", "Ir", "Ir", "Ir", "Ir", "Ir", "Ir", "Ir", "Ir", "Ir", "Ir", "Ir", "Ir", "Ir", "Ir", "Ir", "Ir", "Ir", "Ir", "Ir", "Ir", "Ir", "Ir", "Ir", "Ir", "Ir", "Ir", "Ir", "Ir", "Ir", "Ir", "Ir", "Ir", "Ir", "Ir", "Ir", "Ir", "Ir", "Ir", "Ir", "Ir", "Ir", "Ir", "Ir", "Ir", "Ir", "Ir", "Ir", "Ir", "Ir", "Ir", "Ir", "Ir", "Ir", "Ir", "Ir", "Ir", "Ir", "Ir", "Ir", "Ir", "Ir", "Ir", "Ir", "Ir", "Ir", "Ir", "Ir", "Ir", "Ir", "Ir", "Ir", "Ir", "Ir", "Ir", "Ir", "Ir", "Ni", "Ir", "Ir", "Ir", "Ir", "Ir", "Ir", "Ir", "Ir", "Ir"], "cell": [[7.6886, 0.0, 0.0], [0.0, 8.596116, 0.0], [1.890114, -0.787977, 19.69206]], "positions": [[5.745698, 3.489387, 15.555533], [5.739534, 0.941644, 16.194013], [3.825476, 2.655683, 17.128567], [3.824964, 0.091015, 17.997713], [5.746915, 1.79222, 18.796876], [9.590493, -0.788901, 19.696274], [1.933917, 1.708817, 0.892865], [3.854737, 3.406072, 1.684098], [3.853759, 0.851301, 2.582986], [1.933593, 2.573092, 3.504185], [1.933378, 0.019379, 4.167596], [3.830365, 1.719653, 14.3371], [5.761305, 3.480571, 13.159712], [1.904444, 0.940882, 12.458327], [3.835428, 2.642659, 11.636736], [3.836245, 0.081236, 10.728529], [1.916712, 1.79207, 9.875075], [3.836859, 3.501555, 9.04784], [3.83795, 0.937064, 8.135545], [5.759824, 2.642251, 7.272868], [1.917255, 0.113609, 6.577881], [3.84373, 1.813822, 5.406898], [7.668504, 7.791105, 15.551201], [7.670548, 5.242187, 16.211606], [5.735549, 6.956419, 17.100892], [5.747857, 4.40003, 18.02802], [7.669203, 6.099867, 18.79244], [3.823686, 3.509032, 19.701361], [3.856804, 6.011556, 0.908281], [5.778026, 7.706672, 1.680743], [5.777035, 5.150558, 2.585978], [3.854379, 6.872918, 3.507214], [3.855045, 4.318343, 4.169436], [5.750242, 6.039385, 14.364311], [7.680113, 7.780429, 13.151029], [3.835131, 5.244635, 12.460463], [5.742245, 6.951212, 11.652054], [5.761515, 4.389533, 10.703024], [3.836534, 6.099236, 9.899225], [5.75267, 7.800134, 9.054087], [5.765453, 5.242635, 8.132959], [7.683034, 6.943975, 7.269829], [3.836664, 4.415656, 6.579485], [5.766942, 6.1135, 5.400329], [1.903181, 3.48919, 15.555491], [1.913418, 0.941633, 16.194583], [7.669566, 2.657509, 17.12863], [7.669196, 0.101806, 18.025661], [1.902336, 1.792044, 18.796452], [5.746014, -0.789004, 19.696371], [5.777966, 1.712464, 0.910594], [7.700916, 3.405941, 1.683076], [7.700515, 0.852719, 2.583857], [5.774446, 2.574407, 3.508429], [5.77841, 0.020136, 4.167887], [7.673818, 1.74417, 14.364778], [1.910538, 3.480497, 13.15991], [5.76564, 0.941385, 12.458339], [7.679925, 2.644931, 11.619227], [7.68055, 0.093021, 10.692778], [5.756357, 1.792083, 9.874962], [7.68102, 3.499102, 9.041031], [7.682296, 0.938881, 8.121564], [1.917345, 2.642262, 7.27246], [5.75588, 0.113422, 6.577932], [7.688741, 1.812762, 5.390721], [3.825659, 7.778595, 15.47207], [3.826486, 5.246429, 16.191082], [1.915536, 6.956265, 17.099795], [1.901888, 4.400162, 18.027513], [3.824548, 6.095, 18.793178], [7.668393, 3.509632, 19.703472], [7.699288, 6.011315, 0.908148], [1.933352, 7.706213, 1.679961], [1.932928, 5.150016, 2.58323], [7.697812, 6.871915, 3.505667], [7.701066, 4.315888, 4.168274], [1.907366, 6.039037, 14.364143], [3.836642, 7.824044, 13.113969], [7.678973, 5.247274, 12.480667], [1.9288, 6.951372, 11.651432], [1.910939, 4.389293, 10.703012], [7.680999, 6.097761, 9.882884], [1.921065, 7.800116, 9.053841], [1.910765, 5.242413, 8.13328], [3.83842, 6.938475, 7.278301], [7.681007, 4.416445, 6.577344], [1.921116, 6.112802, 5.39859]]}, "relaxed_by_dft_angstrom": {"symbols": ["Ir", "Ir", "Ir", "Ir", "Ir", "Ir", "Ir", "Ir", "Ir", "Ir", "Ir", "Ir", "Ir", "Ir", "Ir", "Ir", "Ir", "Ir", "Ir", "Ir", "Ir", "Ir", "Ir", "Ir", "Ir", "Ir", "Ir", "Ir", "Ir", "Ir", "Ir", "Ir", "Ir", "Ir", "Ir", "Ir", "Ir", "Ir", "Ir", "Ir", "Ir", "Ir", "Ir", "Ir", "Ir", "Ir", "Ir", "Ir", "Ir", "Ir", "Ir", "Ir", "Ir", "Ir", "Ir", "Ir", "Ir", "Ir", "Ir", "Ir", "Ir", "Ir", "Ir", "Ir", "Ir", "Ir", "Ir", "Ir", "Ir", "Ir", "Ir", "Ir", "Ir", "Ir", "Ir", "Ir", "Ir", "Ir", "Ni", "Ir", "Ir", "Ir", "Ir", "Ir", "Ir", "Ir", "Ir", "Ir"], "cell": [[7.6886, 0.0, 0.0], [0.0, 8.596116, 0.0], [1.890114, -0.787977, 19.69206]], "positions": [[5.742879, 3.483508, 15.55599], [5.739228, 0.938367, 16.188091], [3.824066, 2.654486, 17.132328], [3.823672, 0.082821, 17.991491], [5.745072, 1.784586, 18.79467], [9.589825, -0.792513, 19.694502], [1.932705, 1.704257, 0.893266], [3.854295, 3.400238, 1.683399], [3.852887, 0.848298, 2.582895], [1.931018, 2.56939, 3.503345], [1.932147, 0.014236, 4.168063], [3.831083, 1.710869, 14.334648], [5.766678, 3.484625, 13.160757], [1.904042, 0.946182, 12.458727], [3.836542, 2.651805, 11.634817], [3.837639, 0.088864, 10.722787], [1.920039, 1.797688, 9.873248], [3.838275, 3.504995, 9.050176], [3.839232, 0.946666, 8.127039], [5.761994, 2.648372, 7.270292], [1.917229, 0.118814, 6.57879], [3.843832, 1.813758, 5.407059], [7.667833, 7.784839, 15.555171], [7.66912, 5.237566, 16.205547], [5.733587, 6.952857, 17.100911], [5.747708, 4.392452, 18.027514], [7.667828, 6.092525, 18.791613], [3.822714, 3.503235, 19.702493], [3.855801, 6.006184, 0.907164], [5.77649, 7.70155, 1.680618], [5.774969, 5.146767, 2.586897], [3.853117, 6.868303, 3.505999], [3.85285, 4.312768, 4.171961], [5.746406, 6.047804, 14.375667], [7.681649, 7.785448, 13.152223], [3.83601, 5.250953, 12.464296], [5.741347, 6.955261, 11.650597], [5.762254, 4.395453, 10.704446], [3.837773, 6.104728, 9.897659], [5.7539, 7.806163, 9.05337], [5.770023, 5.248785, 8.13457], [7.683776, 6.949831, 7.264734], [3.838452, 4.421313, 6.582378], [5.765964, 6.116987, 5.402601], [1.903779, 3.483455, 15.556328], [1.911209, 0.938203, 16.187734], [7.668437, 2.655731, 17.128072], [7.668019, 0.095805, 18.025615], [1.90189, 1.784321, 18.794157], [5.744771, -0.792722, 19.694699], [5.776576, 1.706993, 0.908624], [7.698647, 3.400582, 1.681409], [7.698827, 0.849363, 2.582346], [5.774117, 2.570895, 3.508493], [5.777857, 0.015152, 4.1688], [7.674287, 1.742538, 14.369567], [1.908653, 3.484647, 13.161024], [5.769333, 0.946766, 12.458265], [7.681193, 2.650254, 11.614421], [7.6822, 0.098144, 10.695729], [5.755682, 1.797897, 9.873161], [7.682462, 3.503927, 9.039365], [7.683491, 0.939341, 8.12632], [1.917709, 2.647555, 7.270493], [5.759182, 0.11922, 6.578656], [7.690347, 1.813426, 5.396347], [3.824298, 7.763218, 15.4744], [3.825369, 5.237594, 16.191779], [1.914981, 6.952857, 17.100312], [1.899591, 4.392601, 18.027537], [3.82322, 6.086039, 18.794423], [7.667133, 3.505533, 19.70428], [7.697598, 6.006104, 0.907467], [1.932081, 7.701409, 1.679163], [1.932406, 5.14786, 2.582686], [7.696132, 6.867924, 3.505292], [7.700872, 4.310792, 4.168378], [1.910238, 6.045446, 14.376551], [3.839051, 7.853345, 13.115717], [7.680343, 5.251336, 12.479445], [1.932037, 6.954953, 11.650873], [1.912845, 4.395256, 10.704143], [7.682092, 6.104568, 9.882946], [1.92243, 7.805966, 9.053071], [1.908546, 5.248865, 8.134178], [3.840253, 6.942111, 7.277825], [7.682834, 4.421862, 6.575945], [1.923913, 6.116698, 5.404928]]}}, {"cell": "Σ5(210) tilt boundary with one Ni", "site": "in place of one Ir, 0.1 Å from site 1, 10 neighbours at 2.36–2.98 Å and the next at 3.62", "energy_from_the_grain_eV": -0.235, "k_mesh": [4, 4, 2], "energy_eV": -1045370.0904246621, "stress_GPa": [[4.9779, 0.0129, -0.1274], [0.0129, 5.5777, -0.5648], [-0.1274, -0.5648, 0.8984]], "total_site_moment_bohr_magnetons": 0.0, "start_made_by": "relaxation in the learned potential PET-OMat", "start_angstrom": {"symbols": ["Ir", "Ir", "Ir", "Ir", "Ir", "Ir", "Ir", "Ir", "Ir", "Ir", "Ir", "Ir", "Ir", "Ir", "Ir", "Ir", "Ir", "Ir", "Ir", "Ir", "Ir", "Ir", "Ni", "Ir", "Ir", "Ir", "Ir", "Ir", "Ir", "Ir", "Ir", "Ir", "Ir", "Ir", "Ir", "Ir", "Ir", "Ir", "Ir", "Ir", "Ir", "Ir", "Ir", "Ir", "Ir", "Ir", "Ir", "Ir", "Ir", "Ir", "Ir", "Ir", "Ir", "Ir", "Ir", "Ir", "Ir", "Ir", "Ir", "Ir", "Ir", "Ir", "Ir", "Ir", "Ir", "Ir", "Ir", "Ir", "Ir", "Ir", "Ir", "Ir", "Ir", "Ir", "Ir", "Ir", "Ir", "Ir", "Ir", "Ir", "Ir", "Ir", "Ir", "Ir", "Ir", "Ir", "Ir", "Ir"], "cell": [[7.6886, 0.0, 0.0], [0.0, 8.596116, 0.0], [1.890114, -0.787977, 19.69206]], "positions": [[5.740478, 3.547515, 15.550832], [5.736353, 0.986174, 16.225731], [3.82416, 2.701746, 17.127702], [3.823775, 0.153738, 18.033324], [5.750136, 1.843126, 18.798777], [9.584067, -0.741208, 19.690651], [1.932481, 1.761514, 0.908299], [3.857482, 3.456116, 1.68428], [3.85451, 0.894526, 2.58204], [1.930865, 2.614323, 3.50445], [1.932227, 0.071207, 4.1652], [3.831199, 1.735322, 14.318847], [5.761041, 3.414015, 13.156655], [1.906514, 0.88962, 12.490592], [3.836441, 2.588985, 11.620392], [3.837303, 0.034138, 10.700902], [1.917352, 1.736285, 9.875969], [3.83792, 3.443306, 9.044254], [3.839123, 0.887178, 8.121988], [5.763378, 2.592481, 7.271517], [1.910544, 0.055102, 6.575021], [3.84596, 1.808523, 5.369975], [7.666807, 7.880879, 15.602242], [7.669699, 5.293606, 16.222457], [5.7553, 7.00634, 17.097153], [5.743474, 4.449422, 18.023583], [7.667555, 6.152295, 18.777168], [3.822825, 3.554969, 19.702521], [3.848965, 6.063515, 0.898974], [5.776717, 7.751781, 1.680474], [5.776108, 5.194413, 2.581245], [3.852191, 6.911467, 3.500488], [3.854198, 4.367816, 4.164055], [5.752034, 6.025278, 14.319755], [7.681092, 7.715777, 13.245026], [3.836048, 5.189731, 12.46919], [5.773604, 6.890368, 11.647642], [5.760014, 4.33269, 10.69892], [3.837857, 6.041388, 9.878695], [5.760555, 7.742432, 9.051527], [5.760013, 5.186448, 8.127793], [7.683469, 6.891679, 7.276155], [3.837503, 4.35572, 6.572725], [5.767725, 6.106625, 5.370281], [1.905085, 3.547687, 15.550843], [1.913371, 0.985552, 16.225312], [7.668495, 2.699653, 17.105203], [7.668208, 0.143229, 17.99513], [1.896814, 1.843017, 18.798971], [5.750791, -0.741014, 19.690445], [5.776993, 1.759038, 0.894118], [7.696026, 3.45611, 1.684953], [7.6976, 0.894416, 2.581821], [5.775294, 2.611137, 3.494503], [5.776575, 0.067399, 4.164571], [7.675603, 1.702505, 14.343705], [1.913087, 3.413992, 13.156443], [5.76456, 0.889764, 12.49056], [7.680813, 2.586015, 11.620085], [7.681423, 0.021361, 10.72904], [5.758042, 1.736415, 9.875869], [7.682332, 3.441314, 9.045725], [7.683379, 0.879384, 8.14593], [1.91563, 2.592012, 7.272557], [5.764849, 0.056776, 6.574471], [7.690212, 1.808536, 5.370969], [3.822754, 7.850441, 15.556675], [3.825765, 5.29042, 16.200477], [1.893054, 7.006424, 17.096888], [1.904597, 4.449681, 18.023428], [3.823752, 6.14854, 18.793838], [7.667438, 3.558807, 19.695699], [7.70494, 6.063595, 0.898913], [1.932495, 7.757488, 1.685812], [1.931663, 5.19236, 2.581155], [7.698065, 6.911394, 3.500493], [7.698967, 4.3678, 4.164792], [1.912896, 6.022995, 14.319315], [3.836993, 7.712884, 13.158743], [7.680039, 5.195233, 12.492548], [1.899408, 6.890239, 11.647883], [1.914706, 4.332949, 10.698948], [7.681893, 6.037126, 9.878634], [1.91521, 7.742214, 9.052368], [1.91818, 5.186746, 8.127974], [3.839776, 6.894086, 7.274473], [7.682182, 4.355337, 6.574218], [1.923898, 6.106525, 5.375751]]}, "relaxed_by_dft_angstrom": {"symbols": ["Ir", "Ir", "Ir", "Ir", "Ir", "Ir", "Ir", "Ir", "Ir", "Ir", "Ir", "Ir", "Ir", "Ir", "Ir", "Ir", "Ir", "Ir", "Ir", "Ir", "Ir", "Ir", "Ni", "Ir", "Ir", "Ir", "Ir", "Ir", "Ir", "Ir", "Ir", "Ir", "Ir", "Ir", "Ir", "Ir", "Ir", "Ir", "Ir", "Ir", "Ir", "Ir", "Ir", "Ir", "Ir", "Ir", "Ir", "Ir", "Ir", "Ir", "Ir", "Ir", "Ir", "Ir", "Ir", "Ir", "Ir", "Ir", "Ir", "Ir", "Ir", "Ir", "Ir", "Ir", "Ir", "Ir", "Ir", "Ir", "Ir", "Ir", "Ir", "Ir", "Ir", "Ir", "Ir", "Ir", "Ir", "Ir", "Ir", "Ir", "Ir", "Ir", "Ir", "Ir", "Ir", "Ir", "Ir", "Ir"], "cell": [[7.6886, 0.0, 0.0], [0.0, 8.596116, 0.0], [1.890114, -0.787977, 19.69206]], "positions": [[5.737725, 3.552283, 15.552482], [5.732009, 0.989429, 16.218645], [3.823352, 2.707731, 17.128057], [3.822838, 0.158981, 18.031521], [5.750851, 1.847344, 18.800179], [9.58338, -0.73559, 19.690473], [1.931706, 1.765241, 0.905408], [3.855791, 3.461899, 1.684437], [3.85386, 0.899833, 2.582257], [1.930366, 2.616814, 3.501112], [1.931773, 0.078321, 4.167372], [3.832592, 1.729804, 14.311082], [5.764996, 3.410609, 13.159555], [1.906552, 0.888403, 12.494512], [3.836887, 2.584143, 11.625687], [3.837926, 0.027227, 10.69973], [1.918238, 1.72991, 9.876509], [3.838475, 3.435961, 9.046279], [3.839298, 0.881765, 8.12458], [5.763787, 2.587317, 7.270625], [1.912425, 0.045614, 6.577114], [3.847279, 1.805322, 5.360617], [7.666043, 7.897383, 15.602077], [7.669031, 5.295396, 16.224036], [5.75474, 7.007551, 17.10059], [5.741964, 4.454921, 18.024217], [7.667204, 6.157642, 18.780954], [3.822316, 3.559791, 19.703287], [3.846503, 6.070453, 0.89855], [5.775672, 7.7569, 1.682353], [5.775133, 5.198484, 2.579522], [3.852603, 6.914753, 3.497274], [3.854353, 4.373987, 4.164478], [5.753027, 6.027808, 14.314474], [7.681145, 7.710298, 13.244652], [3.836683, 5.187926, 12.473502], [5.775666, 6.886485, 11.652856], [5.759686, 4.326875, 10.701389], [3.838219, 6.034788, 9.878389], [5.761718, 7.735372, 9.055148], [5.760253, 5.180846, 8.129589], [7.683505, 6.88691, 7.276595], [3.838637, 4.348412, 6.573497], [5.769204, 6.103506, 5.36285], [1.907085, 3.551992, 15.552345], [1.916828, 0.988839, 16.218207], [7.667992, 2.704762, 17.108414], [7.667265, 0.147374, 17.995637], [1.894724, 1.847257, 18.800472], [5.750127, -0.735357, 19.69014], [5.776285, 1.765005, 0.897121], [7.695943, 3.461876, 1.685009], [7.696535, 0.900658, 2.583528], [5.773682, 2.615658, 3.496573], [5.776081, 0.074865, 4.165974], [7.67601, 1.691814, 14.338692], [1.911062, 3.411035, 13.159281], [5.766332, 0.88838, 12.494423], [7.681492, 2.583005, 11.618132], [7.68211, 0.013826, 10.731765], [5.758376, 1.730063, 9.875675], [7.683078, 3.431978, 9.046876], [7.684211, 0.875003, 8.145949], [1.916447, 2.586957, 7.270477], [5.76468, 0.047198, 6.576222], [7.691971, 1.806313, 5.358873], [3.823063, 7.853891, 15.557765], [3.82486, 5.2923, 16.19786], [1.892341, 7.007483, 17.099926], [1.904361, 4.455114, 18.024225], [3.822901, 6.153298, 18.795772], [7.666702, 3.561464, 19.692713], [7.705854, 6.070544, 0.89825], [1.931764, 7.763493, 1.689612], [1.930904, 5.198413, 2.58495], [7.695657, 6.915263, 3.496002], [7.697412, 4.376137, 4.164486], [1.912798, 6.026643, 14.314457], [3.837678, 7.711529, 13.158693], [7.680451, 5.190563, 12.491896], [1.897946, 6.886464, 11.653698], [1.916348, 4.327031, 10.701351], [7.682461, 6.028795, 9.876515], [1.915124, 7.734475, 9.055948], [1.918869, 5.18167, 8.129355], [3.840944, 6.888822, 7.272968], [7.682941, 4.346475, 6.574899], [1.92581, 6.102735, 5.366077]]}}, {"cell": "Σ5(210) tilt boundary with one Ni", "site": "in place of one Ir, 0.1 Å from site 8, with like sites only 2.69 Å apart, 12 neighbours at 2.59–2.76 Å and the next at 3.77", "energy_from_the_grain_eV": -0.228, "k_mesh": [4, 4, 2], "energy_eV": -1045370.0974111591, "stress_GPa": [[5.0791, 0.0124, -0.1188], [0.0124, 5.5485, -0.4079], [-0.1188, -0.4079, 0.2759]], "total_site_moment_bohr_magnetons": 0.0, "start_made_by": "relaxation in the learned potential PET-OMat", "start_angstrom": {"symbols": ["Ir", "Ir", "Ir", "Ir", "Ir", "Ir", "Ir", "Ir", "Ir", "Ir", "Ir", "Ir", "Ir", "Ir", "Ir", "Ir", "Ir", "Ir", "Ir", "Ir", "Ir", "Ir", "Ir", "Ir", "Ir", "Ir", "Ir", "Ir", "Ir", "Ir", "Ir", "Ir", "Ir", "Ir", "Ir", "Ir", "Ir", "Ni", "Ir", "Ir", "Ir", "Ir", "Ir", "Ir", "Ir", "Ir", "Ir", "Ir", "Ir", "Ir", "Ir", "Ir", "Ir", "Ir", "Ir", "Ir", "Ir", "Ir", "Ir", "Ir", "Ir", "Ir", "Ir", "Ir", "Ir", "Ir", "Ir", "Ir", "Ir", "Ir", "Ir", "Ir", "Ir", "Ir", "Ir", "Ir", "Ir", "Ir", "Ir", "Ir", "Ir", "Ir", "Ir", "Ir", "Ir", "Ir", "Ir", "Ir"], "cell": [[7.6886, 0.0, 0.0], [0.0, 8.596116, 0.0], [1.890114, -0.787977, 19.69206]], "positions": [[5.747541, 3.455332, 15.52188], [5.749246, 0.923055, 16.210719], [3.830102, 2.639241, 17.124336], [3.826217, 0.078084, 18.029178], [5.747569, 1.773374, 18.804631], [9.591535, -0.80967, 19.708156], [1.934423, 1.69095, 0.913059], [3.856652, 3.385511, 1.685636], [3.856624, 0.832283, 2.587614], [1.932663, 2.554833, 3.510068], [1.935589, -0.004882, 4.170143], [3.820127, 1.731713, 14.374475], [5.75706, 3.552543, 13.102102], [1.912098, 0.973666, 12.459559], [3.840946, 2.682109, 11.600045], [3.837234, 0.119254, 10.688538], [1.913665, 1.823135, 9.872008], [3.844668, 3.529799, 9.046565], [3.832482, 0.961233, 8.121127], [5.759591, 2.670035, 7.286862], [1.913049, 0.144769, 6.573305], [3.836765, 1.823712, 5.418899], [7.671805, 7.760001, 15.554537], [7.674459, 5.222525, 16.206514], [5.748313, 6.937891, 17.130415], [5.747809, 4.37073, 18.007323], [7.667624, 6.069038, 18.803892], [3.825917, 3.489993, 19.704987], [3.856999, 5.987801, 0.909651], [5.778618, 7.682057, 1.687384], [5.778122, 5.12906, 2.587344], [3.858145, 6.853064, 3.511059], [3.857098, 4.291638, 4.17117], [5.751914, 6.040418, 14.339062], [7.6837, 7.808488, 13.149633], [3.843803, 5.256981, 12.454151], [5.756893, 6.962681, 11.604535], [5.757676, 4.420566, 10.657993], [3.842057, 6.110926, 9.872109], [5.758064, 7.821559, 9.045747], [5.758956, 5.264958, 8.140946], [7.681534, 6.962559, 7.268174], [3.841437, 4.445969, 6.577758], [5.763353, 6.119572, 5.43156], [1.902859, 3.460012, 15.553782], [1.904714, 0.920633, 16.220002], [7.666492, 2.639579, 17.125182], [7.669574, 0.078128, 18.029767], [1.90359, 1.774564, 18.805439], [5.74657, -0.80998, 19.707997], [5.779633, 1.691312, 0.913826], [7.701138, 3.386027, 1.686121], [7.700149, 0.832029, 2.587595], [5.77784, 2.555815, 3.514892], [5.779804, -0.004785, 4.171818], [7.681633, 1.732136, 14.373443], [1.91308, 3.505662, 13.150793], [5.756328, 0.976203, 12.458167], [7.673129, 2.681591, 11.600461], [7.678001, 0.11949, 10.688625], [5.757809, 1.828201, 9.874134], [7.672038, 3.529139, 9.046158], [7.685509, 0.961071, 8.121189], [1.915541, 2.673375, 7.284791], [5.757345, 0.148506, 6.577328], [7.692545, 1.82405, 5.419303], [3.823057, 7.759689, 15.554342], [3.823647, 5.222439, 16.206668], [1.903912, 6.939111, 17.137323], [1.903587, 4.377381, 18.026955], [3.827769, 6.068757, 18.803385], [7.668029, 3.489934, 19.705033], [7.701381, 5.988445, 0.91381], [1.934882, 7.682134, 1.687298], [1.934353, 5.131431, 2.588748], [7.696817, 6.853455, 3.511779], [7.702529, 4.292143, 4.171717], [1.90752, 6.031928, 14.324228], [3.830682, 7.808611, 13.14949], [7.667887, 5.256839, 12.454322], [1.912373, 6.965101, 11.608511], [1.912984, 4.420286, 10.682803], [7.673283, 6.11077, 9.872338], [1.913664, 7.817625, 9.041915], [1.914658, 5.264834, 8.111047], [3.838102, 6.962602, 7.267901], [7.673167, 4.445861, 6.577627], [1.921107, 6.115272, 5.402851]]}, "relaxed_by_dft_angstrom": {"symbols": ["Ir", "Ir", "Ir", "Ir", "Ir", "Ir", "Ir", "Ir", "Ir", "Ir", "Ir", "Ir", "Ir", "Ir", "Ir", "Ir", "Ir", "Ir", "Ir", "Ir", "Ir", "Ir", "Ir", "Ir", "Ir", "Ir", "Ir", "Ir", "Ir", "Ir", "Ir", "Ir", "Ir", "Ir", "Ir", "Ir", "Ir", "Ni", "Ir", "Ir", "Ir", "Ir", "Ir", "Ir", "Ir", "Ir", "Ir", "Ir", "Ir", "Ir", "Ir", "Ir", "Ir", "Ir", "Ir", "Ir", "Ir", "Ir", "Ir", "Ir", "Ir", "Ir", "Ir", "Ir", "Ir", "Ir", "Ir", "Ir", "Ir", "Ir", "Ir", "Ir", "Ir", "Ir", "Ir", "Ir", "Ir", "Ir", "Ir", "Ir", "Ir", "Ir", "Ir", "Ir", "Ir", "Ir", "Ir", "Ir"], "cell": [[7.6886, 0.0, 0.0], [0.0, 8.596116, 0.0], [1.890114, -0.787977, 19.69206]], "positions": [[5.746928, 3.444635, 15.521933], [5.747912, 0.916656, 16.209661], [3.828066, 2.631792, 17.122841], [3.824206, 0.067601, 18.028664], [5.746046, 1.762886, 18.802047], [9.59013, -0.818823, 19.707952], [1.932552, 1.679823, 0.910101], [3.854572, 3.375238, 1.684404], [3.854244, 0.826397, 2.588143], [1.930149, 2.54806, 3.506899], [1.933684, -0.016406, 4.173137], [3.818396, 1.733319, 14.384101], [5.75916, 3.568234, 13.100194], [1.913395, 0.979045, 12.458178], [3.844518, 2.69386, 11.598207], [3.83839, 0.131221, 10.686715], [1.915004, 1.838351, 9.873458], [3.845825, 3.53894, 9.045912], [3.835098, 0.970764, 8.117189], [5.76128, 2.678173, 7.286127], [1.915513, 0.156742, 6.57334], [3.836662, 1.827289, 5.424706], [7.666987, 7.749393, 15.555011], [7.67309, 5.21539, 16.203219], [5.747005, 6.929623, 17.128861], [5.746214, 4.361219, 18.00693], [7.666369, 6.058328, 18.802592], [3.824347, 3.481258, 19.70512], [3.854863, 5.977788, 0.907497], [5.776775, 7.672201, 1.68699], [5.776321, 5.120555, 2.585155], [3.855933, 6.844069, 3.509461], [3.856268, 4.279788, 4.173696], [5.751968, 6.043556, 14.356693], [7.691458, 7.819547, 13.148796], [3.845573, 5.266706, 12.456967], [5.758189, 6.976262, 11.604335], [5.759472, 4.428187, 10.656555], [3.842659, 6.122815, 9.870883], [5.759736, 7.837031, 9.043507], [5.760557, 5.275968, 8.138967], [7.682231, 6.97202, 7.265795], [3.843125, 4.457699, 6.578869], [5.764809, 6.128052, 5.441844], [1.90208, 3.446813, 15.557031], [1.903303, 0.91273, 16.21458], [7.666062, 2.63228, 17.123786], [7.668687, 0.06721, 18.029122], [1.902162, 1.762945, 18.803157], [5.745649, -0.818581, 19.707797], [5.778001, 1.681017, 0.911136], [7.69985, 3.376052, 1.685474], [7.698943, 0.824926, 2.586889], [5.775959, 2.547783, 3.512588], [5.778156, -0.015672, 4.172497], [7.683719, 1.733779, 14.383457], [1.914619, 3.514314, 13.153829], [5.757768, 0.982803, 12.460897], [7.671912, 2.694073, 11.597426], [7.679964, 0.131183, 10.687052], [5.759351, 1.838865, 9.874747], [7.673973, 3.538842, 9.045531], [7.686432, 0.970736, 8.117532], [1.917111, 2.681474, 7.281486], [5.760074, 0.158139, 6.576719], [7.694734, 1.827906, 5.42671], [3.825924, 7.748774, 15.555129], [3.822279, 5.215175, 16.20374], [1.902439, 6.932715, 17.134717], [1.902288, 4.367672, 18.025207], [3.826134, 6.057954, 18.801642], [7.666984, 3.480967, 19.704695], [7.700165, 5.978593, 0.910897], [1.933313, 7.672222, 1.687662], [1.932567, 5.124446, 2.589412], [7.694417, 6.844453, 3.512599], [7.699989, 4.279926, 4.174198], [1.907811, 6.033655, 14.327114], [3.82683, 7.819834, 13.1487], [7.669494, 5.266548, 12.456385], [1.913816, 6.971972, 11.602304], [1.915002, 4.431354, 10.68182], [7.676426, 6.123016, 9.870514], [1.915588, 7.833269, 9.039425], [1.916431, 5.277158, 8.109218], [3.840532, 6.971895, 7.265138], [7.67653, 4.458143, 6.578782], [1.921707, 6.115351, 5.415358]]}}, {"cell": "Σ5(210) tilt boundary with one Ni", "site": "interstitial, 9 neighbours at 2.33–2.69 Å and the next at 3.16", "energy_from_the_grain_eV": 0.131, "k_mesh": [4, 4, 2], "energy_eV": -1057318.3852062414, "stress_GPa": [[2.4986, -0.0028, -0.1423], [-0.0028, 3.3439, -0.4383], [-0.1423, -0.4383, -4.1023]], "total_site_moment_bohr_magnetons": 0.0, "start_made_by": "relaxation in the learned potential PET-OMat", "start_angstrom": {"symbols": ["Ir", "Ir", "Ir", "Ir", "Ir", "Ir", "Ir", "Ir", "Ir", "Ir", "Ir", "Ir", "Ir", "Ir", "Ir", "Ir", "Ir", "Ir", "Ir", "Ir", "Ir", "Ir", "Ir", "Ir", "Ir", "Ir", "Ir", "Ir", "Ir", "Ir", "Ir", "Ir", "Ir", "Ir", "Ir", "Ir", "Ir", "Ir", "Ir", "Ir", "Ir", "Ir", "Ir", "Ir", "Ir", "Ir", "Ir", "Ir", "Ir", "Ir", "Ir", "Ir", "Ir", "Ir", "Ir", "Ir", "Ir", "Ir", "Ir", "Ir", "Ir", "Ir", "Ir", "Ir", "Ir", "Ir", "Ir", "Ir", "Ir", "Ir", "Ir", "Ir", "Ir", "Ir", "Ir", "Ir", "Ir", "Ir", "Ir", "Ir", "Ir", "Ir", "Ir", "Ir", "Ir", "Ir", "Ir", "Ir", "Ni"], "cell": [[7.6886, 0.0, 0.0], [0.0, 8.596116, 0.0], [1.890114, -0.787977, 19.69206]], "positions": [[5.746515, 3.461707, 15.548954], [5.748799, 0.922798, 16.202509], [3.82665, 2.637567, 17.113509], [3.821999, 0.081071, 18.006344], [5.746304, 1.768891, 18.790201], [9.590254, -0.804497, 19.681314], [1.91266, 1.692895, 0.880162], [3.855198, 3.388393, 1.663219], [3.853675, 0.847899, 2.494054], [1.933601, 2.557059, 3.486368], [2.03641, 0.004359, 4.137166], [3.830097, 1.747538, 14.353821], [5.75308, 3.51451, 13.156398], [1.910358, 0.974368, 12.478438], [3.836736, 2.67988, 11.610244], [3.836917, 0.136886, 10.700528], [1.903808, 1.838174, 9.890335], [3.838153, 3.549358, 9.045289], [3.840861, 0.995269, 8.164328], [5.750827, 2.696361, 7.286808], [1.968721, 0.192803, 6.586561], [3.84585, 1.807192, 5.383765], [7.66993, 7.760802, 15.549457], [7.669189, 5.220939, 16.199617], [5.747239, 6.937665, 17.112065], [5.747109, 4.375394, 18.008998], [7.668294, 6.068728, 18.779048], [3.824968, 3.485038, 19.679489], [3.855722, 5.985841, 0.880621], [5.777195, 7.683692, 1.64314], [5.776599, 5.12278, 2.549387], [3.856037, 6.845386, 3.463038], [3.855482, 4.297836, 4.153139], [5.748602, 6.049738, 14.353189], [7.680623, 7.817277, 13.157188], [3.83477, 5.272471, 12.47088], [5.757624, 6.976598, 11.624207], [5.757178, 4.426348, 10.701161], [3.836752, 6.135187, 9.879023], [5.7536, 7.843765, 9.062774], [5.75744, 5.273105, 8.132383], [7.680033, 6.9472, 7.472376], [3.837587, 4.463642, 6.577892], [5.718772, 6.097041, 5.385321], [1.901897, 3.456612, 15.540733], [1.903554, 0.923225, 16.201285], [7.667917, 2.637874, 17.114133], [7.67169, 0.080932, 18.006864], [1.902332, 1.775719, 18.781431], [5.745618, -0.805019, 19.673001], [5.798256, 1.692696, 0.880597], [7.699831, 3.381991, 1.664167], [7.699193, 0.838782, 2.585989], [5.773475, 2.558998, 3.48461], [5.673802, 0.008063, 4.133648], [7.672575, 1.747106, 14.359131], [1.920077, 3.515166, 13.152355], [5.76023, 0.974888, 12.479132], [7.680182, 2.687173, 11.619244], [7.680817, 0.137226, 10.701114], [5.771211, 1.838483, 9.890386], [7.681535, 3.545337, 9.045], [7.683126, 0.997455, 8.120726], [1.927284, 2.699963, 7.289911], [5.712462, 0.184431, 6.584491], [7.686411, 1.932043, 5.444612], [3.823042, 7.761646, 15.550348], [3.827517, 5.221474, 16.198098], [1.9032, 6.938068, 17.116044], [1.902241, 4.370326, 17.982949], [3.82487, 6.068416, 18.779013], [7.666612, 3.484596, 19.680067], [7.700291, 5.972216, 0.833892], [1.933989, 7.684468, 1.643577], [1.93353, 5.124373, 2.550249], [7.698582, 6.806355, 3.297569], [7.701529, 4.3045, 4.151773], [1.91039, 6.050251, 14.359293], [3.836428, 7.817148, 13.156557], [7.679731, 5.26244, 12.522143], [1.91433, 6.977931, 11.622738], [1.916602, 4.427207, 10.698959], [7.681015, 6.119045, 9.942953], [1.920089, 7.843769, 9.060042], [1.918, 5.274019, 8.13033], [3.836681, 6.987294, 7.275686], [7.680753, 4.474798, 6.569781], [1.968342, 6.082739, 5.360656], [7.695145, 7.942462, 5.34975]]}, "relaxed_by_dft_angstrom": {"symbols": ["Ir", "Ir", "Ir", "Ir", "Ir", "Ir", "Ir", "Ir", "Ir", "Ir", "Ir", "Ir", "Ir", "Ir", "Ir", "Ir", "Ir", "Ir", "Ir", "Ir", "Ir", "Ir", "Ir", "Ir", "Ir", "Ir", "Ir", "Ir", "Ir", "Ir", "Ir", "Ir", "Ir", "Ir", "Ir", "Ir", "Ir", "Ir", "Ir", "Ir", "Ir", "Ir", "Ir", "Ir", "Ir", "Ir", "Ir", "Ir", "Ir", "Ir", "Ir", "Ir", "Ir", "Ir", "Ir", "Ir", "Ir", "Ir", "Ir", "Ir", "Ir", "Ir", "Ir", "Ir", "Ir", "Ir", "Ir", "Ir", "Ir", "Ir", "Ir", "Ir", "Ir", "Ir", "Ir", "Ir", "Ir", "Ir", "Ir", "Ir", "Ir", "Ir", "Ir", "Ir", "Ir", "Ir", "Ir", "Ir", "Ni"], "cell": [[7.6886, 0.0, 0.0], [0.0, 8.596116, 0.0], [1.890114, -0.787977, 19.69206]], "positions": [[5.743635, 3.444103, 15.552463], [5.74667, 0.912186, 16.20212], [3.823082, 2.629326, 17.114253], [3.820731, 0.069822, 18.003061], [5.744394, 1.758815, 18.790542], [9.588187, -0.81236, 19.678283], [1.913161, 1.686755, 0.874285], [3.852804, 3.383299, 1.664721], [3.851471, 0.853661, 2.513617], [1.929672, 2.555229, 3.489503], [2.02185, 0.004256, 4.130896], [3.830119, 1.747302, 14.362463], [5.756631, 3.528515, 13.157775], [1.911178, 0.982965, 12.480332], [3.839274, 2.688608, 11.604595], [3.839206, 0.146328, 10.692363], [1.908914, 1.847328, 9.888323], [3.840481, 3.556806, 9.04069], [3.842531, 1.006544, 8.14481], [5.754611, 2.696904, 7.280248], [1.955819, 0.185864, 6.591883], [3.846302, 1.809696, 5.380415], [7.667801, 7.743697, 15.552113], [7.667168, 5.210657, 16.197317], [5.745142, 6.928585, 17.113868], [5.745274, 4.365293, 18.00892], [7.66736, 6.058047, 18.781034], [3.822911, 3.478474, 19.681819], [3.853437, 5.978075, 0.87719], [5.774266, 7.678136, 1.644974], [5.775951, 5.124825, 2.554353], [3.85205, 6.84959, 3.464488], [3.853017, 4.301743, 4.155018], [5.746937, 6.04746, 14.365917], [7.683359, 7.831359, 13.158886], [3.837155, 5.27977, 12.472159], [5.761786, 6.986253, 11.620022], [5.759092, 4.437795, 10.697426], [3.839197, 6.144059, 9.880801], [5.757278, 7.847795, 9.061727], [5.76055, 5.284045, 8.122317], [7.683508, 6.957512, 7.459648], [3.841225, 4.469026, 6.574863], [5.729151, 6.108147, 5.37788], [1.90086, 3.443612, 15.542654], [1.901829, 0.914008, 16.198097], [7.667341, 2.629701, 17.114044], [7.668631, 0.070079, 18.004322], [1.899619, 1.765048, 18.780406], [5.743844, -0.811529, 19.679014], [5.792797, 1.686518, 0.87582], [7.697122, 3.376802, 1.661754], [7.696909, 0.840068, 2.567481], [5.773158, 2.556809, 3.48915], [5.681081, 0.007299, 4.128781], [7.672415, 1.745416, 14.369871], [1.923132, 3.5275, 13.153326], [5.763949, 0.983996, 12.481552], [7.682132, 2.699044, 11.616547], [7.683921, 0.149419, 10.699439], [5.771042, 1.847166, 9.888588], [7.684281, 3.554846, 9.045004], [7.68563, 1.012215, 8.126829], [1.929029, 2.698433, 7.281594], [5.72957, 0.1812, 6.590926], [7.68956, 1.917122, 5.448848], [3.82104, 7.743415, 15.551725], [3.825624, 5.21103, 16.199212], [1.901096, 6.928182, 17.115122], [1.899625, 4.3559, 17.983836], [3.821131, 6.057463, 18.780864], [7.664938, 3.477987, 19.682033], [7.697631, 5.967909, 0.837781], [1.932155, 7.678748, 1.64462], [1.929303, 5.124685, 2.553348], [7.697167, 6.80427, 3.320447], [7.698157, 4.291305, 4.154728], [1.911515, 6.048894, 14.370561], [3.840588, 7.833209, 13.154918], [7.682141, 5.268034, 12.522669], [1.915131, 6.986787, 11.620153], [1.91975, 4.438614, 10.694494], [7.683973, 6.12774, 9.941603], [1.92213, 7.847909, 9.060546], [1.921129, 5.285212, 8.119229], [3.840807, 6.996066, 7.275472], [7.6839, 4.474188, 6.571911], [1.961154, 6.103327, 5.370785], [7.692328, 7.9437, 5.349253]]}}, {"cell": "clean Σ9(221) tilt boundary", "k_mesh": [4, 4, 2], "energy_eV": -1147066.0286513057, "stress_GPa": [[1.8334, -0.0, -0.0], [-0.0, 0.2645, -0.0], [-0.0, -0.0, -0.5815]], "total_site_moment_bohr_magnetons": 0.0, "start_made_by": "relaxation in the learned potential PET-OMat", "start_angstrom": {"symbols": ["Ir", "Ir", "Ir", "Ir", "Ir", "Ir", "Ir", "Ir", "Ir", "Ir", "Ir", "Ir", "Ir", "Ir", "Ir", "Ir", "Ir", "Ir", "Ir", "Ir", "Ir", "Ir", "Ir", "Ir", "Ir", "Ir", "Ir", "Ir", "Ir", "Ir", "Ir", "Ir", "Ir", "Ir", "Ir", "Ir", "Ir", "Ir", "Ir", "Ir", "Ir", "Ir", "Ir", "Ir", "Ir", "Ir", "Ir", "Ir", "Ir", "Ir", "Ir", "Ir", "Ir", "Ir", "Ir", "Ir", "Ir", "Ir", "Ir", "Ir", "Ir", "Ir", "Ir", "Ir", "Ir", "Ir", "Ir", "Ir", "Ir", "Ir", "Ir", "Ir", "Ir", "Ir", "Ir", "Ir", "Ir", "Ir", "Ir", "Ir", "Ir", "Ir", "Ir", "Ir", "Ir", "Ir", "Ir", "Ir", "Ir", "Ir", "Ir", "Ir", "Ir", "Ir", "Ir", "Ir"], "cell": [[8.154992, 0.0, -0.0], [-0.0, 8.154992, -0.0], [0.0, 0.0, 21.099792]], "positions": [[0.678684, 7.547526, 16.382604], [2.037849, 1.568102, 17.001145], [0.678684, 3.905621, 17.550378], [2.037849, 6.122814, 18.220064], [0.678684, 0.233562, 18.90288], [2.037849, 2.520916, 19.515899], [0.678684, 4.768518, 20.141892], [2.037849, 7.015633, 20.797578], [0.678684, 1.164961, 0.329285], [2.037849, 3.412075, 0.98497], [0.678684, 5.659678, 1.610963], [2.037849, 7.947032, 2.223982], [0.678684, 2.05778, 2.906798], [2.037849, 4.274973, 3.576485], [0.678684, 6.612492, 4.125717], [2.037849, 0.633068, 4.744258], [2.037849, 3.47003, 15.294155], [0.678684, 5.645598, 14.675613], [2.037849, 7.983117, 14.126381], [0.678684, 2.045318, 13.456694], [2.037849, 4.311058, 12.773879], [0.678684, 6.598411, 12.160859], [2.037849, 0.691023, 11.534866], [0.678684, 2.938137, 10.879181], [2.037849, 5.242457, 10.247682], [0.678684, 7.489571, 9.591996], [2.037849, 1.582182, 8.966003], [0.678684, 3.869536, 8.352984], [2.037849, 6.135276, 7.670168], [0.678684, 0.197477, 7.000481], [2.037849, 2.534996, 6.451249], [0.678684, 4.710563, 5.832708], [3.397014, 7.547526, 16.382604], [4.75618, 1.568102, 17.001145], [3.397014, 3.905621, 17.550378], [4.75618, 6.122814, 18.220064], [3.397014, 0.233562, 18.90288], [4.75618, 2.520916, 19.515899], [3.397014, 4.768518, 20.141892], [4.75618, 7.015633, 20.797578], [3.397014, 1.164961, 0.329285], [4.75618, 3.412075, 0.98497], [3.397014, 5.659678, 1.610963], [4.75618, 7.947032, 2.223982], [3.397014, 2.05778, 2.906798], [4.75618, 4.274973, 3.576485], [3.397014, 6.612492, 4.125717], [4.75618, 0.633068, 4.744258], [4.75618, 3.47003, 15.294155], [3.397014, 5.645598, 14.675613], [4.75618, 7.983117, 14.126381], [3.397014, 2.045318, 13.456694], [4.75618, 4.311058, 12.773879], [3.397014, 6.598411, 12.160859], [4.75618, 0.691023, 11.534866], [3.397014, 2.938137, 10.879181], [4.75618, 5.242457, 10.247682], [3.397014, 7.489571, 9.591996], [4.75618, 1.582182, 8.966003], [3.397014, 3.869536, 8.352984], [4.75618, 6.135276, 7.670168], [3.397014, 0.197477, 7.000481], [4.75618, 2.534996, 6.451249], [3.397014, 4.710563, 5.832708], [6.115345, 7.547526, 16.382604], [7.47451, 1.568102, 17.001145], [6.115345, 3.905621, 17.550378], [7.47451, 6.122814, 18.220064], [6.115345, 0.233562, 18.90288], [7.47451, 2.520916, 19.515899], [6.115345, 4.768518, 20.141892], [7.47451, 7.015633, 20.797578], [6.115345, 1.164961, 0.329285], [7.47451, 3.412075, 0.98497], [6.115345, 5.659678, 1.610963], [7.47451, 7.947032, 2.223982], [6.115345, 2.05778, 2.906798], [7.47451, 4.274973, 3.576485], [6.115345, 6.612492, 4.125717], [7.47451, 0.633068, 4.744258], [7.47451, 3.47003, 15.294155], [6.115345, 5.645598, 14.675613], [7.47451, 7.983117, 14.126381], [6.115345, 2.045318, 13.456694], [7.47451, 4.311058, 12.773879], [6.115345, 6.598411, 12.160859], [7.47451, 0.691023, 11.534866], [6.115345, 2.938137, 10.879181], [7.47451, 5.242457, 10.247682], [6.115345, 7.489571, 9.591996], [7.47451, 1.582182, 8.966003], [6.115345, 3.869536, 8.352984], [7.47451, 6.135276, 7.670168], [6.115345, 0.197477, 7.000481], [7.47451, 2.534996, 6.451249], [6.115345, 4.710563, 5.832708]]}, "relaxed_by_dft_angstrom": {"symbols": ["Ir", "Ir", "Ir", "Ir", "Ir", "Ir", "Ir", "Ir", "Ir", "Ir", "Ir", "Ir", "Ir", "Ir", "Ir", "Ir", "Ir", "Ir", "Ir", "Ir", "Ir", "Ir", "Ir", "Ir", "Ir", "Ir", "Ir", "Ir", "Ir", "Ir", "Ir", "Ir", "Ir", "Ir", "Ir", "Ir", "Ir", "Ir", "Ir", "Ir", "Ir", "Ir", "Ir", "Ir", "Ir", "Ir", "Ir", "Ir", "Ir", "Ir", "Ir", "Ir", "Ir", "Ir", "Ir", "Ir", "Ir", "Ir", "Ir", "Ir", "Ir", "Ir", "Ir", "Ir", "Ir", "Ir", "Ir", "Ir", "Ir", "Ir", "Ir", "Ir", "Ir", "Ir", "Ir", "Ir", "Ir", "Ir", "Ir", "Ir", "Ir", "Ir", "Ir", "Ir", "Ir", "Ir", "Ir", "Ir", "Ir", "Ir", "Ir", "Ir", "Ir", "Ir", "Ir", "Ir"], "cell": [[8.154992, 0.0, 0.0], [0.0, 8.154992, 0.0], [0.0, 0.0, 21.099792]], "positions": [[0.678684, 7.545888, 16.38492], [2.037849, 1.570684, 17.001406], [0.678684, 3.912919, 17.555837], [2.037849, 6.133328, 18.237597], [0.678684, 0.245421, 18.905398], [2.037849, 2.519576, 19.513213], [0.678684, 4.77002, 20.144828], [2.037849, 7.016906, 20.796733], [0.678684, 1.163688, 0.330129], [2.037849, 3.410573, 0.982035], [0.678684, 5.661018, 1.613649], [2.037849, 7.935173, 2.221464], [0.678684, 2.047265, 2.889265], [2.037849, 4.267675, 3.571025], [0.678684, 6.609909, 4.125457], [2.037849, 0.634706, 4.741943], [2.037849, 3.468392, 15.291839], [0.678684, 5.64818, 14.675353], [2.037849, 7.990415, 14.120921], [0.678684, 2.055832, 13.439161], [2.037849, 4.322917, 12.77136], [0.678684, 6.597072, 12.163545], [2.037849, 0.692524, 11.531931], [0.678684, 2.93941, 10.880025], [2.037849, 5.241184, 10.246837], [0.678684, 7.488069, 9.594932], [2.037849, 1.583522, 8.963317], [0.678684, 3.857677, 8.355502], [2.037849, 6.124761, 7.687701], [0.678684, 0.190179, 7.005941], [2.037849, 2.532413, 6.45151], [0.678684, 4.712202, 5.835024], [3.397014, 7.545888, 16.38492], [4.75618, 1.570684, 17.001406], [3.397014, 3.912919, 17.555837], [4.75618, 6.133328, 18.237597], [3.397014, 0.245421, 18.905398], [4.75618, 2.519576, 19.513213], [3.397014, 4.77002, 20.144828], [4.75618, 7.016906, 20.796733], [3.397014, 1.163688, 0.330129], [4.75618, 3.410573, 0.982035], [3.397014, 5.661018, 1.613649], [4.75618, 7.935173, 2.221464], [3.397014, 2.047265, 2.889265], [4.75618, 4.267675, 3.571025], [3.397014, 6.609909, 4.125457], [4.75618, 0.634706, 4.741943], [4.75618, 3.468392, 15.291839], [3.397014, 5.64818, 14.675353], [4.75618, 7.990415, 14.120921], [3.397014, 2.055832, 13.439161], [4.75618, 4.322917, 12.77136], [3.397014, 6.597072, 12.163545], [4.75618, 0.692524, 11.531931], [3.397014, 2.93941, 10.880025], [4.75618, 5.241184, 10.246837], [3.397014, 7.488069, 9.594932], [4.75618, 1.583522, 8.963317], [3.397014, 3.857677, 8.355502], [4.75618, 6.124761, 7.687701], [3.397014, 0.190179, 7.005941], [4.75618, 2.532413, 6.45151], [3.397014, 4.712202, 5.835024], [6.115345, 7.545888, 16.38492], [7.47451, 1.570684, 17.001406], [6.115345, 3.912919, 17.555837], [7.47451, 6.133328, 18.237597], [6.115345, 0.245421, 18.905398], [7.47451, 2.519576, 19.513213], [6.115345, 4.77002, 20.144828], [7.47451, 7.016906, 20.796733], [6.115345, 1.163688, 0.330129], [7.47451, 3.410573, 0.982035], [6.115345, 5.661018, 1.613649], [7.47451, 7.935173, 2.221464], [6.115345, 2.047265, 2.889265], [7.47451, 4.267675, 3.571025], [6.115345, 6.609909, 4.125457], [7.47451, 0.634706, 4.741943], [7.47451, 3.468392, 15.291839], [6.115345, 5.64818, 14.675353], [7.47451, 7.990415, 14.120921], [6.115345, 2.055832, 13.439161], [7.47451, 4.322917, 12.77136], [6.115345, 6.597072, 12.163545], [7.47451, 0.692524, 11.531931], [6.115345, 2.93941, 10.880025], [7.47451, 5.241184, 10.246837], [6.115345, 7.488069, 9.594932], [7.47451, 1.583522, 8.963317], [6.115345, 3.857677, 8.355502], [7.47451, 6.124761, 7.687701], [6.115345, 0.190179, 7.005941], [7.47451, 2.532413, 6.45151], [6.115345, 4.712202, 5.835024]]}}, {"cell": "Σ9(221) tilt boundary with one Ni", "site": "in place of one Ir, 0.1 Å from site 2, with like sites only 2.72 Å apart, 10 neighbours at 2.51–2.71 Å and the next at 3.44", "energy_from_the_grain_eV": -0.226, "k_mesh": [4, 4, 2], "energy_eV": -1140962.628054779, "stress_GPa": [[2.5837, -0.0, -0.0], [-0.0, 1.0125, 0.1481], [-0.0, 0.1481, 0.2175]], "total_site_moment_bohr_magnetons": 0.0, "start_made_by": "relaxation in the learned potential PET-OMat", "start_angstrom": {"symbols": ["Ir", "Ir", "Ir", "Ir", "Ir", "Ir", "Ir", "Ir", "Ir", "Ir", "Ir", "Ir", "Ir", "Ir", "Ir", "Ir", "Ir", "Ir", "Ir", "Ir", "Ir", "Ir", "Ir", "Ir", "Ir", "Ir", "Ir", "Ir", "Ir", "Ir", "Ir", "Ir", "Ir", "Ir", "Ir", "Ir", "Ir", "Ir", "Ir", "Ir", "Ir", "Ir", "Ir", "Ir", "Ir", "Ir", "Ir", "Ir", "Ir", "Ir", "Ir", "Ir", "Ir", "Ir", "Ir", "Ir", "Ir", "Ir", "Ir", "Ir", "Ir", "Ir", "Ir", "Ir", "Ir", "Ir", "Ir", "Ir", "Ir", "Ir", "Ir", "Ir", "Ir", "Ir", "Ir", "Ir", "Ir", "Ir", "Ir", "Ir", "Ir", "Ni", "Ir", "Ir", "Ir", "Ir", "Ir", "Ir", "Ir", "Ir", "Ir", "Ir", "Ir", "Ir", "Ir", "Ir"], "cell": [[8.154992, 0.0, 0.0], [0.0, 8.154992, 0.0], [0.0, 0.0, 21.099792]], "positions": [[0.674358, 7.538804, 16.386105], [2.038793, 1.563252, 16.994975], [0.673125, 3.900119, 17.552623], [2.038793, 6.126309, 18.23812], [0.679253, 0.240153, 18.901936], [2.038793, 2.511985, 19.512083], [0.679329, 4.763879, 20.142188], [2.038793, 7.011674, 20.795179], [0.680026, 1.157053, 0.332335], [2.038793, 3.405845, 0.98281], [0.679262, 5.657003, 1.612894], [2.038793, 7.931005, 2.224195], [0.679857, 2.045264, 2.892433], [2.038793, 4.265373, 3.575777], [0.679207, 6.60905, 4.125729], [2.038793, 0.634002, 4.749815], [2.038793, 3.477954, 15.297998], [0.674726, 5.65139, 14.676118], [2.038793, 7.995332, 14.133215], [0.671971, 2.066218, 13.462514], [2.038793, 4.320695, 12.788208], [0.672696, 6.606608, 12.181629], [2.038793, 0.707014, 11.552562], [0.675694, 2.955489, 10.895626], [2.038793, 5.252437, 10.260028], [0.680916, 7.50068, 9.608074], [2.038793, 1.602965, 8.988648], [0.679299, 3.86719, 8.364288], [2.038793, 6.134865, 7.699288], [0.681279, 0.201285, 7.018417], [2.038793, 2.537195, 6.461902], [0.680464, 4.719469, 5.842923], [3.403229, 7.538804, 16.386105], [4.757165, 1.568115, 16.984584], [3.404461, 3.900119, 17.552623], [4.760449, 6.127284, 18.23002], [3.398334, 0.240153, 18.901936], [4.755262, 2.509562, 19.514763], [3.398257, 4.763879, 20.142188], [4.75881, 7.012605, 20.793001], [3.39756, 1.157053, 0.332335], [4.757082, 3.405592, 0.98285], [3.398324, 5.657003, 1.612894], [4.757455, 7.931695, 2.222627], [3.397729, 2.045264, 2.892433], [4.756921, 4.26363, 3.577299], [3.398379, 6.60905, 4.125729], [4.757689, 0.633616, 4.749341], [4.803357, 3.521988, 15.301036], [3.40286, 5.65139, 14.676118], [4.759615, 7.992316, 14.130053], [3.405616, 2.066218, 13.462514], [4.76789, 4.343811, 12.785955], [3.40489, 6.606608, 12.181629], [4.760093, 0.703873, 11.548276], [3.401892, 2.955489, 10.895626], [4.758504, 5.253804, 10.258223], [3.39667, 7.50068, 9.608074], [4.756142, 1.59574, 8.972165], [3.398287, 3.86719, 8.364288], [4.756185, 6.133982, 7.696461], [3.396307, 0.201285, 7.018417], [4.756819, 2.539826, 6.457], [3.397122, 4.719469, 5.842923], [6.116289, 7.528397, 16.355724], [7.475413, 1.568115, 16.984584], [6.116289, 3.898024, 17.572543], [7.472129, 6.127284, 18.23002], [6.116289, 0.244412, 18.886857], [7.477317, 2.509562, 19.514763], [6.116289, 4.764398, 20.145244], [7.473768, 7.012605, 20.793001], [6.116289, 1.156114, 0.325424], [7.475496, 3.405592, 0.98285], [6.116289, 5.657062, 1.615318], [7.475123, 7.931695, 2.222627], [6.116289, 2.04375, 2.890816], [7.475657, 4.26363, 3.577299], [6.116289, 6.609235, 4.126005], [7.47489, 0.633616, 4.749341], [7.429222, 3.521988, 15.301036], [6.116289, 5.696891, 14.636041], [7.472964, 7.992316, 14.130053], [6.116289, 2.083115, 13.448783], [7.464688, 4.343811, 12.785955], [6.116289, 6.604208, 12.173217], [7.472485, 0.703873, 11.548276], [6.116289, 2.951882, 10.893294], [7.474074, 5.253804, 10.258223], [6.116289, 7.501516, 9.602125], [7.476436, 1.59574, 8.972165], [6.116289, 3.867386, 8.365099], [7.476393, 6.133982, 7.696461], [6.116289, 0.203677, 7.025313], [7.47576, 2.539826, 6.457], [6.116289, 4.720385, 5.842577]]}, "relaxed_by_dft_angstrom": {"symbols": ["Ir", "Ir", "Ir", "Ir", "Ir", "Ir", "Ir", "Ir", "Ir", "Ir", "Ir", "Ir", "Ir", "Ir", "Ir", "Ir", "Ir", "Ir", "Ir", "Ir", "Ir", "Ir", "Ir", "Ir", "Ir", "Ir", "Ir", "Ir", "Ir", "Ir", "Ir", "Ir", "Ir", "Ir", "Ir", "Ir", "Ir", "Ir", "Ir", "Ir", "Ir", "Ir", "Ir", "Ir", "Ir", "Ir", "Ir", "Ir", "Ir", "Ir", "Ir", "Ir", "Ir", "Ir", "Ir", "Ir", "Ir", "Ir", "Ir", "Ir", "Ir", "Ir", "Ir", "Ir", "Ir", "Ir", "Ir", "Ir", "Ir", "Ir", "Ir", "Ir", "Ir", "Ir", "Ir", "Ir", "Ir", "Ir", "Ir", "Ir", "Ir", "Ni", "Ir", "Ir", "Ir", "Ir", "Ir", "Ir", "Ir", "Ir", "Ir", "Ir", "Ir", "Ir", "Ir", "Ir"], "cell": [[8.154992, 0.0, 0.0], [0.0, 8.154992, 0.0], [0.0, 0.0, 21.099792]], "positions": [[0.674008, 7.541067, 16.38606], [2.038793, 1.565059, 16.992549], [0.673002, 3.901394, 17.554248], [2.038793, 6.125458, 18.236003], [0.680784, 0.237006, 18.90584], [2.038793, 2.51221, 19.510477], [0.679776, 4.765122, 20.141771], [2.038793, 7.011601, 20.795259], [0.679997, 1.158878, 0.330888], [2.038793, 3.406046, 0.981754], [0.678976, 5.657041, 1.612685], [2.038793, 7.932584, 2.224096], [0.679989, 2.046072, 2.893428], [2.038793, 4.266715, 3.575314], [0.679116, 6.608673, 4.124414], [2.038793, 0.632815, 4.749392], [2.038793, 3.48322, 15.302147], [0.674997, 5.651418, 14.67596], [2.038793, 7.99199, 14.136259], [0.67302, 2.064011, 13.461512], [2.038793, 4.31693, 12.789829], [0.672343, 6.603928, 12.178407], [2.038793, 0.7039, 11.556254], [0.677002, 2.955301, 10.896233], [2.038793, 5.249939, 10.258891], [0.681277, 7.499482, 9.608524], [2.038793, 1.601778, 8.98996], [0.679741, 3.868933, 8.364041], [2.038793, 6.137661, 7.697263], [0.682093, 0.201995, 7.01573], [2.038793, 2.537192, 6.462615], [0.680355, 4.720243, 5.842427], [3.403578, 7.541067, 16.38606], [4.75376, 1.569677, 16.988838], [3.404584, 3.901394, 17.554248], [4.7611, 6.125729, 18.226273], [3.396803, 0.237006, 18.90584], [4.754834, 2.511916, 19.514602], [3.397811, 4.765122, 20.141771], [4.760599, 7.013531, 20.794185], [3.397589, 1.158878, 0.330888], [4.757419, 3.406894, 0.982318], [3.39861, 5.657041, 1.612685], [4.757182, 7.934373, 2.222599], [3.397597, 2.046072, 2.893428], [4.757401, 4.264662, 3.57615], [3.39847, 6.608673, 4.124414], [4.7572, 0.633254, 4.749572], [4.806549, 3.52164, 15.302156], [3.402589, 5.651418, 14.67596], [4.762441, 7.983635, 14.130725], [3.404566, 2.064011, 13.461512], [4.767247, 4.340077, 12.783426], [3.405243, 6.603928, 12.178407], [4.759116, 0.704921, 11.548091], [3.400584, 2.955301, 10.896233], [4.760441, 5.253629, 10.258873], [3.396309, 7.499482, 9.608524], [4.756257, 1.594212, 8.972457], [3.397845, 3.868933, 8.364041], [4.755879, 6.136092, 7.69235], [3.395494, 0.201995, 7.01573], [4.75794, 2.540524, 6.46074], [3.397231, 4.720243, 5.842427], [6.116289, 7.529132, 16.351894], [7.478818, 1.569677, 16.988838], [6.116289, 3.90096, 17.575227], [7.471478, 6.125729, 18.226273], [6.116289, 0.243961, 18.879065], [7.477744, 2.511916, 19.514602], [6.116289, 4.765487, 20.146235], [7.471979, 7.013531, 20.794185], [6.116289, 1.156972, 0.324481], [7.475159, 3.406894, 0.982318], [6.116289, 5.656482, 1.615141], [7.475396, 7.934373, 2.222599], [6.116289, 2.043741, 2.891724], [7.475177, 4.264662, 3.57615], [6.116289, 6.608661, 4.124067], [7.475378, 0.633254, 4.749572], [7.426029, 3.52164, 15.302156], [6.116289, 5.695208, 14.639343], [7.470138, 7.983635, 14.130725], [6.116289, 2.076111, 13.457235], [7.465331, 4.340077, 12.783426], [6.116289, 6.608006, 12.167278], [7.473462, 0.704921, 11.548091], [6.116289, 2.948244, 10.896893], [7.472137, 5.253629, 10.258873], [6.116289, 7.503077, 9.601686], [7.476321, 1.594212, 8.972457], [6.116289, 3.870937, 8.368472], [7.4767, 6.136092, 7.69235], [6.116289, 0.207978, 7.026216], [7.474638, 2.540524, 6.46074], [6.116289, 4.721819, 5.844096]]}}, {"cell": "Σ9(221) tilt boundary with one Ni", "site": "in place of one Ir, 0.0 Å from site 5, with like sites only 2.72 Å apart, 12 neighbours at 2.63–2.72 Å and the next at 3.80", "energy_from_the_grain_eV": -0.171, "k_mesh": [4, 4, 2], "energy_eV": -1140962.5720596642, "stress_GPa": [[2.5758, -0.0, -0.0], [-0.0, 1.139, -0.041], [-0.0, -0.041, 0.2566]], "total_site_moment_bohr_magnetons": 0.0, "start_made_by": "relaxation in the learned potential PET-OMat", "start_angstrom": {"symbols": ["Ir", "Ir", "Ir", "Ir", "Ir", "Ir", "Ir", "Ir", "Ir", "Ir", "Ir", "Ir", "Ir", "Ir", "Ir", "Ir", "Ir", "Ir", "Ir", "Ir", "Ir", "Ir", "Ir", "Ir", "Ir", "Ir", "Ir", "Ir", "Ir", "Ir", "Ir", "Ir", "Ir", "Ir", "Ir", "Ir", "Ir", "Ir", "Ir", "Ir", "Ir", "Ir", "Ir", "Ir", "Ir", "Ir", "Ir", "Ir", "Ir", "Ir", "Ir", "Ir", "Ir", "Ir", "Ir", "Ir", "Ir", "Ir", "Ir", "Ir", "Ir", "Ir", "Ir", "Ir", "Ir", "Ir", "Ir", "Ir", "Ir", "Ir", "Ir", "Ir", "Ir", "Ir", "Ir", "Ni", "Ir", "Ir", "Ir", "Ir", "Ir", "Ir", "Ir", "Ir", "Ir", "Ir", "Ir", "Ir", "Ir", "Ir", "Ir", "Ir", "Ir", "Ir", "Ir", "Ir"], "cell": [[8.154992, 0.0, 0.0], [0.0, 8.154992, 0.0], [0.0, 0.0, 21.099792]], "positions": [[0.678287, 7.544394, 16.395444], [2.037869, 1.571332, 17.010795], [0.6784, 3.914574, 17.564398], [2.039206, 6.1341, 18.249782], [0.678849, 0.244961, 18.919008], [2.032186, 2.513869, 19.531206], [0.677955, 4.770024, 20.158054], [2.031199, 7.017441, 20.814822], [0.676259, 1.15791, 0.346663], [2.034257, 3.41553, 0.993503], [0.673011, 5.666902, 1.62655], [2.038962, 7.93173, 2.228061], [0.671602, 2.032357, 2.894377], [2.037779, 4.254217, 3.57906], [0.639649, 6.627378, 4.10484], [2.033605, 0.623938, 4.743335], [2.04092, 3.474665, 15.301585], [0.679984, 5.654055, 14.678878], [2.038643, 7.996935, 14.127987], [0.679562, 2.062907, 13.44363], [2.038933, 4.329114, 12.775561], [0.679428, 6.604729, 12.165696], [2.038668, 0.700782, 11.534461], [0.679235, 2.948181, 10.881071], [2.038549, 5.248415, 10.247818], [0.679755, 7.497429, 9.595988], [2.039278, 1.593395, 8.963641], [0.677747, 3.866147, 8.350023], [2.038911, 6.134505, 7.688961], [0.673776, 0.204579, 7.006099], [2.038556, 2.53921, 6.445879], [0.682047, 4.730577, 5.830005], [3.397958, 7.545141, 16.396262], [4.758048, 1.571332, 17.010795], [3.397958, 3.900902, 17.583547], [4.756711, 6.1341, 18.249782], [3.397958, 0.246382, 18.919919], [4.763731, 2.513869, 19.531206], [3.397958, 4.773206, 20.155705], [4.764718, 7.017441, 20.814822], [3.397958, 1.177791, 0.348829], [4.76166, 3.41553, 0.993503], [3.397958, 5.661508, 1.626837], [4.756955, 7.93173, 2.228061], [3.397958, 2.04229, 2.894339], [4.758138, 4.254217, 3.57906], [3.397958, 6.596191, 4.121972], [4.762312, 0.623938, 4.743335], [4.754997, 3.474665, 15.301585], [3.397958, 5.656238, 14.676306], [4.757274, 7.996935, 14.127987], [3.397958, 2.062789, 13.444696], [4.756984, 4.329114, 12.775561], [3.397958, 6.605079, 12.16536], [4.757249, 0.700782, 11.534461], [3.397958, 2.947399, 10.88275], [4.757368, 5.248415, 10.247818], [3.397958, 7.497488, 9.595052], [4.756639, 1.593395, 8.963641], [3.397958, 3.86402, 8.354861], [4.757006, 6.134505, 7.688961], [3.397958, 0.200099, 7.006149], [4.757361, 2.53921, 6.445879], [3.397958, 4.720167, 5.840162], [6.11763, 7.544394, 16.395444], [7.475454, 1.5708, 17.010046], [6.117517, 3.914574, 17.564398], [7.475454, 6.140953, 18.270942], [6.117068, 0.244961, 18.919008], [7.475454, 2.519336, 19.523195], [6.117962, 4.770024, 20.158054], [7.475454, 7.026091, 20.831247], [6.119658, 1.15791, 0.346663], [7.475454, 3.399686, 0.992696], [6.122906, 5.666902, 1.62655], [7.475454, 7.946117, 2.193714], [6.124315, 2.032357, 2.894377], [7.475454, 4.272882, 3.570946], [6.156268, 6.627378, 4.10484], [7.475454, 0.638, 4.692998], [7.475454, 3.47401, 15.299518], [6.115933, 5.654055, 14.678878], [7.475454, 7.996629, 14.127431], [6.116355, 2.062907, 13.44363], [7.475454, 4.329421, 12.775002], [6.116489, 6.604729, 12.165696], [7.475454, 0.701712, 11.534309], [6.116682, 2.948181, 10.881071], [7.475454, 5.248423, 10.246774], [6.116162, 7.497429, 9.595988], [7.475454, 1.593655, 8.95834], [6.11817, 3.866147, 8.350023], [7.475454, 6.135352, 7.687054], [6.122141, 0.204579, 7.006099], [7.475454, 2.540229, 6.436851], [6.11387, 4.730577, 5.830005]]}, "relaxed_by_dft_angstrom": {"symbols": ["Ir", "Ir", "Ir", "Ir", "Ir", "Ir", "Ir", "Ir", "Ir", "Ir", "Ir", "Ir", "Ir", "Ir", "Ir", "Ir", "Ir", "Ir", "Ir", "Ir", "Ir", "Ir", "Ir", "Ir", "Ir", "Ir", "Ir", "Ir", "Ir", "Ir", "Ir", "Ir", "Ir", "Ir", "Ir", "Ir", "Ir", "Ir", "Ir", "Ir", "Ir", "Ir", "Ir", "Ir", "Ir", "Ir", "Ir", "Ir", "Ir", "Ir", "Ir", "Ir", "Ir", "Ir", "Ir", "Ir", "Ir", "Ir", "Ir", "Ir", "Ir", "Ir", "Ir", "Ir", "Ir", "Ir", "Ir", "Ir", "Ir", "Ir", "Ir", "Ir", "Ir", "Ir", "Ir", "Ni", "Ir", "Ir", "Ir", "Ir", "Ir", "Ir", "Ir", "Ir", "Ir", "Ir", "Ir", "Ir", "Ir", "Ir", "Ir", "Ir", "Ir", "Ir", "Ir", "Ir"], "cell": [[8.154992, 0.0, 0.0], [0.0, 8.154992, 0.0], [0.0, 0.0, 21.099792]], "positions": [[0.677984, 7.543447, 16.395233], [2.037614, 1.569501, 17.009101], [0.678874, 3.916572, 17.562104], [2.039158, 6.13295, 18.249851], [0.677803, 0.245487, 18.918793], [2.030563, 2.517259, 19.526966], [0.67698, 4.769695, 20.159207], [2.033469, 7.019656, 20.813345], [0.673618, 1.159122, 0.348533], [2.035881, 3.41613, 0.993079], [0.670651, 5.671753, 1.625665], [2.030068, 7.935817, 2.228657], [0.669412, 2.035156, 2.896174], [2.037314, 4.263674, 3.57295], [0.643229, 6.630037, 4.109191], [2.03633, 0.627554, 4.740674], [2.040833, 3.472964, 15.300838], [0.679714, 5.652062, 14.679064], [2.038842, 7.996106, 14.129314], [0.679292, 2.060592, 13.443834], [2.03919, 4.327219, 12.775157], [0.679866, 6.603868, 12.166207], [2.038545, 0.698516, 11.534318], [0.678805, 2.945823, 10.87961], [2.038321, 5.246667, 10.248394], [0.679019, 7.494916, 9.594868], [2.03948, 1.590113, 8.964258], [0.679499, 3.866769, 8.351621], [2.040994, 6.133091, 7.686525], [0.675175, 0.201387, 7.004697], [2.038019, 2.533643, 6.451998], [0.68331, 4.723694, 5.8278], [3.397958, 7.543038, 16.39757], [4.758303, 1.569501, 17.009101], [3.397958, 3.900659, 17.585354], [4.756759, 6.13295, 18.249851], [3.397958, 0.247287, 18.921966], [4.765354, 2.517259, 19.526966], [3.397958, 4.775022, 20.158694], [4.762448, 7.019656, 20.813345], [3.397958, 1.18255, 0.348971], [4.760035, 3.41613, 0.993079], [3.397958, 5.664, 1.630173], [4.765849, 7.935817, 2.228657], [3.397958, 2.048482, 2.89921], [4.758603, 4.263674, 3.57295], [3.397958, 6.601328, 4.128294], [4.759586, 0.627554, 4.740674], [4.755083, 3.472964, 15.300838], [3.397958, 5.654282, 14.675743], [4.757075, 7.996106, 14.129314], [3.397958, 2.060395, 13.445515], [4.756726, 4.327219, 12.775157], [3.397958, 6.603507, 12.164912], [4.757371, 0.698516, 11.534318], [3.397958, 2.945115, 10.88203], [4.757596, 5.246667, 10.248394], [3.397958, 7.494533, 9.595139], [4.756437, 1.590113, 8.964258], [3.397958, 3.86457, 8.352292], [4.754922, 6.133091, 7.686525], [3.397958, 0.196743, 7.005882], [4.757898, 2.533643, 6.451998], [3.397958, 4.716638, 5.834706], [6.117933, 7.543447, 16.395233], [7.475454, 1.572918, 17.013302], [6.117042, 3.916572, 17.562104], [7.475454, 6.138826, 18.26612], [6.118114, 0.245487, 18.918793], [7.475454, 2.522635, 19.525206], [6.118937, 4.769695, 20.159207], [7.475454, 7.029282, 20.829643], [6.122298, 1.159122, 0.348533], [7.475454, 3.405104, 0.994628], [6.125265, 5.671753, 1.625665], [7.475454, 7.959152, 2.202], [6.126504, 2.035156, 2.896174], [7.475454, 4.27334, 3.572361], [6.152688, 6.630037, 4.109191], [7.475454, 0.633675, 4.695448], [7.475454, 3.472416, 15.298707], [6.116202, 5.652062, 14.679064], [7.475454, 7.994664, 14.126477], [6.116625, 2.060592, 13.443834], [7.475454, 4.327593, 12.773975], [6.116051, 6.603868, 12.166207], [7.475454, 0.699923, 11.534666], [6.117112, 2.945823, 10.87961], [7.475454, 5.247699, 10.246319], [6.116897, 7.494916, 9.594868], [7.475454, 1.589943, 8.95793], [6.116417, 3.866769, 8.351621], [7.475454, 6.134111, 7.68204], [6.120742, 0.201387, 7.004697], [7.475454, 2.540639, 6.43685], [6.112607, 4.723694, 5.8278]]}}, {"cell": "Σ9(221) tilt boundary with one Ni", "site": "in place of one Ir, 0.0 Å from site 6, with like sites only 2.70 Å apart, 12 neighbours at 2.67–2.76 Å and the next at 3.81", "energy_from_the_grain_eV": -0.034, "k_mesh": [4, 4, 2], "energy_eV": -1140962.4378087975, "stress_GPa": [[2.6055, -0.0, -0.0], [-0.0, 0.9637, 0.0181], [-0.0, 0.0181, 0.0823]], "total_site_moment_bohr_magnetons": 0.0, "start_made_by": "relaxation in the learned potential PET-OMat", "start_angstrom": {"symbols": ["Ir", "Ir", "Ir", "Ir", "Ir", "Ir", "Ir", "Ir", "Ir", "Ir", "Ni", "Ir", "Ir", "Ir", "Ir", "Ir", "Ir", "Ir", "Ir", "Ir", "Ir", "Ir", "Ir", "Ir", "Ir", "Ir", "Ir", "Ir", "Ir", "Ir", "Ir", "Ir", "Ir", "Ir", "Ir", "Ir", "Ir", "Ir", "Ir", "Ir", "Ir", "Ir", "Ir", "Ir", "Ir", "Ir", "Ir", "Ir", "Ir", "Ir", "Ir", "Ir", "Ir", "Ir", "Ir", "Ir", "Ir", "Ir", "Ir", "Ir", "Ir", "Ir", "Ir", "Ir", "Ir", "Ir", "Ir", "Ir", "Ir", "Ir", "Ir", "Ir", "Ir", "Ir", "Ir", "Ir", "Ir", "Ir", "Ir", "Ir", "Ir", "Ir", "Ir", "Ir", "Ir", "Ir", "Ir", "Ir", "Ir", "Ir", "Ir", "Ir", "Ir", "Ir", "Ir", "Ir"], "cell": [[8.154992, 0.0, 0.0], [0.0, 8.154992, 0.0], [0.0, 0.0, 21.099792]], "positions": [[0.679628, 7.551496, 16.391922], [2.038196, 1.575356, 17.009748], [0.679628, 3.921535, 17.580196], [2.038749, 6.139684, 18.243831], [0.679628, 0.249404, 18.915668], [2.036575, 2.525201, 19.523991], [0.679628, 4.780817, 20.162789], [2.034699, 7.016371, 20.808326], [0.679628, 1.161497, 0.341319], [2.030397, 3.424037, 0.991811], [0.679628, 5.666638, 1.594834], [2.032999, 7.926288, 2.219321], [0.679628, 2.056587, 2.893103], [2.030187, 4.28363, 3.560784], [0.679628, 6.604373, 4.094181], [2.034631, 0.63177, 4.742716], [2.036319, 3.474704, 15.303133], [0.679628, 5.654831, 14.67999], [2.039495, 7.994511, 14.126241], [0.679628, 2.060719, 13.444539], [2.039005, 4.326793, 12.777812], [0.679628, 6.60149, 12.167888], [2.038768, 0.697063, 11.535895], [0.679628, 2.945196, 10.883574], [2.038898, 5.244698, 10.249923], [0.679628, 7.491093, 9.598569], [2.03906, 1.588512, 8.967996], [0.679628, 3.864278, 8.352076], [2.038163, 6.129042, 7.689276], [0.679628, 0.196102, 7.014839], [2.037199, 2.53258, 6.455974], [0.679628, 4.71156, 5.819974], [3.39896, 7.551867, 16.391561], [4.757124, 1.573218, 17.027124], [3.399313, 3.91756, 17.56683], [4.757124, 6.139686, 18.251054], [3.392624, 0.24538, 18.918304], [4.757124, 2.532332, 19.52326], [3.390328, 4.779213, 20.163229], [4.757124, 7.035789, 20.811564], [3.393946, 1.174482, 0.339196], [4.757124, 3.416169, 0.995073], [3.38944, 5.664259, 1.620283], [4.757124, 7.935369, 2.227178], [3.389759, 2.044742, 2.891982], [4.757124, 4.251157, 3.57456], [3.390481, 6.608511, 4.117466], [4.757124, 0.630291, 4.746463], [4.757124, 3.47102, 15.301109], [3.397869, 5.653229, 14.682239], [4.757124, 7.992727, 14.124939], [3.398463, 2.060502, 13.446057], [4.757124, 4.327276, 12.777467], [3.397832, 6.600946, 12.167527], [4.757124, 0.696223, 11.534825], [3.397965, 2.944114, 10.884975], [4.757124, 5.244777, 10.24958], [3.398848, 7.491067, 9.595777], [4.757124, 1.588511, 8.965858], [3.397298, 3.860334, 8.356623], [4.757124, 6.124558, 7.683074], [3.396733, 0.195402, 7.009064], [4.757124, 2.537072, 6.450629], [3.394408, 4.712532, 5.831585], [6.115287, 7.551867, 16.391561], [7.476051, 1.575356, 17.009748], [6.114934, 3.91756, 17.56683], [7.475499, 6.139684, 18.243831], [6.121623, 0.24538, 18.918304], [7.477672, 2.525201, 19.523991], [6.12392, 4.779213, 20.163229], [7.479548, 7.016371, 20.808326], [6.120301, 1.174482, 0.339196], [7.48385, 3.424037, 0.991811], [6.124807, 5.664259, 1.620283], [7.481248, 7.926288, 2.219321], [6.124488, 2.044742, 2.891982], [7.48406, 4.28363, 3.560784], [6.123766, 6.608511, 4.117466], [7.479616, 0.63177, 4.742716], [7.477928, 3.474704, 15.303133], [6.116378, 5.653229, 14.682239], [7.474752, 7.994511, 14.126241], [6.115784, 2.060502, 13.446057], [7.475243, 4.326793, 12.777812], [6.116415, 6.600946, 12.167527], [7.475479, 0.697063, 11.535895], [6.116282, 2.944114, 10.884975], [7.47535, 5.244698, 10.249923], [6.1154, 7.491067, 9.595777], [7.475188, 1.588512, 8.967996], [6.116949, 3.860334, 8.356623], [7.476084, 6.129042, 7.689276], [6.117514, 0.195402, 7.009064], [7.477048, 2.53258, 6.455974], [6.119839, 4.712532, 5.831585]]}, "relaxed_by_dft_angstrom": {"symbols": ["Ir", "Ir", "Ir", "Ir", "Ir", "Ir", "Ir", "Ir", "Ir", "Ir", "Ni", "Ir", "Ir", "Ir", "Ir", "Ir", "Ir", "Ir", "Ir", "Ir", "Ir", "Ir", "Ir", "Ir", "Ir", "Ir", "Ir", "Ir", "Ir", "Ir", "Ir", "Ir", "Ir", "Ir", "Ir", "Ir", "Ir", "Ir", "Ir", "Ir", "Ir", "Ir", "Ir", "Ir", "Ir", "Ir", "Ir", "Ir", "Ir", "Ir", "Ir", "Ir", "Ir", "Ir", "Ir", "Ir", "Ir", "Ir", "Ir", "Ir", "Ir", "Ir", "Ir", "Ir", "Ir", "Ir", "Ir", "Ir", "Ir", "Ir", "Ir", "Ir", "Ir", "Ir", "Ir", "Ir", "Ir", "Ir", "Ir", "Ir", "Ir", "Ir", "Ir", "Ir", "Ir", "Ir", "Ir", "Ir", "Ir", "Ir", "Ir", "Ir", "Ir", "Ir", "Ir", "Ir"], "cell": [[8.154992, 0.0, 0.0], [0.0, 8.154992, 0.0], [0.0, 0.0, 21.099792]], "positions": [[0.679628, 7.548176, 16.394813], [2.037007, 1.572378, 17.007042], [0.679628, 3.923012, 17.580354], [2.038488, 6.137229, 18.241363], [0.679628, 0.249921, 18.916491], [2.036502, 2.522003, 19.5232], [0.679628, 4.776475, 20.165963], [2.032534, 7.016037, 20.807902], [0.679628, 1.162439, 0.340946], [2.03175, 3.419506, 0.992281], [0.679628, 5.659796, 1.593361], [2.032469, 7.924651, 2.220045], [0.679628, 2.057033, 2.898692], [2.028572, 4.283277, 3.564326], [0.679628, 6.60355, 4.092343], [2.036675, 0.629962, 4.743645], [2.038099, 3.476757, 15.304436], [0.679628, 5.654827, 14.678305], [2.039219, 7.99663, 14.127916], [0.679628, 2.062205, 13.447393], [2.038953, 4.327816, 12.776735], [0.679628, 6.603692, 12.167331], [2.038409, 0.69917, 11.537157], [0.679628, 2.946185, 10.882763], [2.039117, 5.246573, 10.249755], [0.679628, 7.493615, 9.598896], [2.038791, 1.590031, 8.968139], [0.679628, 3.866354, 8.351662], [2.037951, 6.133161, 7.687875], [0.679628, 0.198068, 7.012268], [2.037531, 2.534009, 6.453805], [0.679628, 4.715743, 5.823852], [3.398028, 7.547645, 16.393072], [4.757124, 1.571652, 17.024931], [3.400805, 3.913307, 17.567811], [4.757124, 6.135541, 18.248377], [3.394199, 0.242775, 18.916723], [4.757124, 2.531862, 19.524824], [3.391601, 4.775992, 20.162775], [4.757124, 7.032685, 20.810582], [3.395416, 1.169718, 0.340136], [4.757124, 3.415185, 0.997869], [3.387342, 5.660901, 1.620283], [4.757124, 7.936211, 2.225484], [3.389645, 2.043305, 2.893879], [4.757124, 4.25082, 3.578428], [3.388697, 6.606922, 4.112555], [4.757124, 0.626993, 4.749148], [4.757124, 3.47387, 15.300098], [3.397793, 5.655438, 14.679181], [4.757124, 7.995605, 14.1274], [3.398579, 2.061699, 13.447435], [4.757124, 4.327283, 12.777023], [3.398129, 6.603531, 12.167361], [4.757124, 0.697701, 11.534885], [3.398162, 2.945158, 10.882906], [4.757124, 5.246799, 10.249597], [3.398664, 7.493712, 9.5969], [4.757124, 1.590621, 8.965397], [3.397342, 3.864271, 8.354794], [4.757124, 6.130266, 7.682742], [3.397111, 0.197453, 7.01023], [4.757124, 2.540826, 6.446063], [3.394018, 4.71775, 5.833282], [6.116219, 7.547645, 16.393072], [7.477241, 1.572378, 17.007042], [6.113442, 3.913307, 17.567811], [7.47576, 6.137229, 18.241363], [6.120049, 0.242775, 18.916723], [7.477746, 2.522003, 19.5232], [6.122647, 4.775992, 20.162775], [7.481713, 7.016037, 20.807902], [6.118831, 1.169718, 0.340136], [7.482497, 3.419506, 0.992281], [6.126905, 5.660901, 1.620283], [7.481778, 7.924651, 2.220045], [6.124602, 2.043305, 2.893879], [7.485675, 4.283277, 3.564326], [6.12555, 6.606922, 4.112555], [7.477572, 0.629962, 4.743645], [7.476148, 3.476757, 15.304436], [6.116454, 5.655438, 14.679181], [7.475028, 7.99663, 14.127916], [6.115669, 2.061699, 13.447435], [7.475294, 4.327816, 12.776735], [6.116119, 6.603531, 12.167361], [7.475839, 0.69917, 11.537157], [6.116085, 2.945158, 10.882906], [7.475131, 5.246573, 10.249755], [6.115583, 7.493712, 9.5969], [7.475457, 1.590031, 8.968139], [6.116905, 3.864271, 8.354794], [7.476297, 6.133161, 7.687875], [6.117137, 0.197453, 7.01023], [7.476716, 2.534009, 6.453805], [6.12023, 4.71775, 5.833282]]}}, {"cell": "clean Σ5(100) twist boundary", "k_mesh": [4, 4, 2], "energy_eV": -1194859.4701847893, "stress_GPa": [[1.1588, 0.0, -0.0], [0.0, 1.1588, -0.0], [-0.0, -0.0, -0.0754]], "total_site_moment_bohr_magnetons": 0.0, "start_made_by": "relaxation in the learned potential PET-OMat", "start_angstrom": {"symbols": ["Ir", "Ir", "Ir", "Ir", "Ir", "Ir", "Ir", "Ir", "Ir", "Ir", "Ir", "Ir", "Ir", "Ir", "Ir", "Ir", "Ir", "Ir", "Ir", "Ir", "Ir", "Ir", "Ir", "Ir", "Ir", "Ir", "Ir", "Ir", "Ir", "Ir", "Ir", "Ir", "Ir", "Ir", "Ir", "Ir", "Ir", "Ir", "Ir", "Ir", "Ir", "Ir", "Ir", "Ir", "Ir", "Ir", "Ir", "Ir", "Ir", "Ir", "Ir", "Ir", "Ir", "Ir", "Ir", "Ir", "Ir", "Ir", "Ir", "Ir", "Ir", "Ir", "Ir", "Ir", "Ir", "Ir", "Ir", "Ir", "Ir", "Ir", "Ir", "Ir", "Ir", "Ir", "Ir", "Ir", "Ir", "Ir", "Ir", "Ir", "Ir", "Ir", "Ir", "Ir", "Ir", "Ir", "Ir", "Ir", "Ir", "Ir", "Ir", "Ir", "Ir", "Ir", "Ir", "Ir", "Ir", "Ir", "Ir", "Ir"], "cell": [[8.154992, -2.718331, 0.0], [2.718331, 8.154992, 0.0], [0.0, 0.0, 19.742347]], "positions": [[7.869283, 2.595822, 15.988412], [2.447901, 2.577723, 15.988412], [2.449311, 5.312743, 15.67118], [10.605713, 5.329432, 15.988412], [7.902661, -0.125328, 15.988412], [9.24627, 3.935602, 17.812352], [3.807344, 3.971553, 17.812352], [6.508831, 1.234114, 17.812352], [1.090146, 1.235247, 17.849702], [9.263113, 1.236379, 17.812352], [10.581943, 5.308382, 0.010557], [7.881611, -0.101558, 0.010557], [7.890333, 2.572052, 0.010557], [2.471671, 2.598773, 0.010557], [2.449311, 5.312743, 0.010557], [1.090146, 1.235247, 1.913758], [9.263113, 1.236379, 1.951109], [9.24627, 3.935602, 1.951109], [3.807344, 3.971553, 1.951109], [6.508831, 1.234114, 1.951109], [2.447901, 2.577723, 3.775049], [2.449311, 5.312743, 4.09228], [5.169051, 2.611102, 3.775049], [7.902661, -0.125328, 3.775049], [7.869283, 2.595822, 3.775049], [8.715669, 2.313693, 13.646222], [2.73003, 3.424109, 13.646222], [10.323584, 4.483046, 13.646222], [7.056275, 0.1568, 13.646222], [1.090146, 1.235247, 13.963454], [2.449311, 5.312743, 11.784931], [4.635667, 3.695446, 11.822282], [6.784939, 2.062438, 11.822282], [8.987006, 0.408056, 11.822282], [8.417947, 4.211709, 11.822282], [7.087378, 0.163186, 9.88173], [1.090146, 1.235247, 9.88173], [8.684567, 2.307308, 9.88173], [2.736415, 3.393007, 9.88173], [10.317198, 4.514148, 9.88173], [8.987006, 0.408056, 7.941179], [2.981285, 1.493379, 7.941179], [2.449311, 5.312743, 7.978529], [4.635667, 3.695446, 7.941179], [6.784939, 2.062438, 7.941179], [2.73003, 3.424109, 6.117239], [10.323584, 4.483046, 6.117239], [7.056275, 0.1568, 6.117239], [1.090146, 1.235247, 5.800007], [8.715669, 2.313693, 6.117239], [2.432621, -0.122508, 15.988412], [7.884562, 5.296053, 15.988412], [5.167641, -0.123918, 15.67118], [5.169051, 2.611102, 15.988412], [5.184331, 5.311333, 15.988412], [3.809609, 1.217271, 17.812352], [6.525674, -1.465108, 17.812352], [3.7905, 6.670776, 17.812352], [6.526807, 3.953578, 17.849702], [6.544783, 6.673041, 17.812352], [5.145281, 2.590051, 0.010557], [5.163281, 5.335103, 0.010557], [2.453672, -0.146278, 0.010557], [7.908332, 5.317104, 0.010557], [5.167641, -0.123918, 0.010557], [6.526807, 3.953578, 1.913758], [6.544783, 6.673041, 1.951109], [3.809609, 1.217271, 1.951109], [6.525674, -1.465108, 1.951109], [3.7905, 6.670776, 1.951109], [7.884562, 5.296053, 3.775049], [5.167641, -0.123918, 4.09228], [10.605713, 5.329432, 3.775049], [5.184331, 5.311333, 3.775049], [2.432621, -0.122508, 3.775049], [3.279008, -0.404637, 13.646222], [8.166691, 6.14244, 13.646222], [4.886923, 1.764716, 13.646222], [4.337945, 5.593462, 13.646222], [6.526807, 3.953578, 13.963454], [5.167641, -0.123918, 11.784931], [7.353997, -1.741215, 11.822282], [4.066608, 7.499099, 11.822282], [6.268675, 5.844717, 11.822282], [2.981285, 1.493379, 11.822282], [4.369047, 5.599847, 9.88173], [6.526807, 3.953578, 9.88173], [3.247905, -0.411023, 9.88173], [8.173077, 6.111337, 9.88173], [4.880537, 1.795818, 9.88173], [6.268675, 5.844717, 7.941179], [8.417947, 4.211709, 7.941179], [5.167641, -0.123918, 7.978529], [7.353997, -1.741215, 7.941179], [4.066608, 7.499099, 7.941179], [8.166691, 6.14244, 6.117239], [4.886923, 1.764716, 6.117239], [4.337945, 5.593462, 6.117239], [6.526807, 3.953578, 5.800007], [3.279008, -0.404637, 6.117239]]}, "relaxed_by_dft_angstrom": {"symbols": ["Ir", "Ir", "Ir", "Ir", "Ir", "Ir", "Ir", "Ir", "Ir", "Ir", "Ir", "Ir", "Ir", "Ir", "Ir", "Ir", "Ir", "Ir", "Ir", "Ir", "Ir", "Ir", "Ir", "Ir", "Ir", "Ir", "Ir", "Ir", "Ir", "Ir", "Ir", "Ir", "Ir", "Ir", "Ir", "Ir", "Ir", "Ir", "Ir", "Ir", "Ir", "Ir", "Ir", "Ir", "Ir", "Ir", "Ir", "Ir", "Ir", "Ir", "Ir", "Ir", "Ir", "Ir", "Ir", "Ir", "Ir", "Ir", "Ir", "Ir", "Ir", "Ir", "Ir", "Ir", "Ir", "Ir", "Ir", "Ir", "Ir", "Ir", "Ir", "Ir", "Ir", "Ir", "Ir", "Ir", "Ir", "Ir", "Ir", "Ir", "Ir", "Ir", "Ir", "Ir", "Ir", "Ir", "Ir", "Ir", "Ir", "Ir", "Ir", "Ir", "Ir", "Ir", "Ir", "Ir", "Ir", "Ir", "Ir", "Ir"], "cell": [[8.154992, -2.718331, 0.0], [2.718331, 8.154992, 0.0], [0.0, 0.0, 19.742347]], "positions": [[7.865153, 2.603709, 15.983726], [2.440014, 2.573593, 15.983726], [2.449311, 5.312743, 15.682297], [10.6136, 5.333562, 15.983726], [7.906791, -0.133215, 15.983726], [9.245065, 3.939714, 17.816156], [3.808549, 3.967441, 17.816156], [6.512943, 1.235319, 17.816156], [1.090145, 1.235247, 17.852716], [9.259001, 1.235174, 17.816156], [10.582597, 5.306765, 0.010557], [7.879994, -0.102212, 0.010557], [7.89195, 2.572706, 0.010557], [2.471017, 2.60039, 0.010557], [2.449311, 5.312743, 0.010557], [1.090145, 1.235247, 1.910745], [9.259001, 1.235174, 1.947305], [9.245065, 3.939714, 1.947305], [3.808549, 3.967441, 1.947305], [6.512943, 1.235319, 1.947305], [2.440014, 2.573593, 3.779735], [2.449311, 5.312743, 4.081163], [5.176938, 2.615231, 3.779735], [7.906791, -0.133215, 3.779735], [7.865153, 2.603709, 3.779735], [8.723705, 2.317525, 13.650908], [2.726198, 3.432145, 13.650908], [10.327416, 4.47501, 13.650908], [7.04824, 0.152968, 13.650908], [1.090145, 1.235247, 13.952337], [2.449311, 5.312743, 11.781919], [4.632236, 3.692879, 11.818478], [6.787506, 2.059006, 11.818478], [8.984439, 0.411487, 11.818478], [8.421378, 4.214276, 11.818478], [7.088279, 0.161693, 9.88173], [1.090145, 1.235247, 9.88173], [8.683665, 2.308801, 9.88173], [2.734922, 3.392105, 9.88173], [10.318692, 4.51505, 9.88173], [8.984439, 0.411487, 7.944983], [2.984717, 1.495946, 7.944983], [2.449311, 5.312743, 7.981542], [4.632236, 3.692879, 7.944983], [6.787506, 2.059006, 7.944983], [2.726198, 3.432145, 6.112553], [10.327416, 4.47501, 6.112553], [7.04824, 0.152968, 6.112553], [1.090145, 1.235247, 5.811124], [8.723705, 2.317525, 6.112553], [2.428492, -0.114621, 15.983726], [7.876675, 5.291924, 15.983726], [5.167641, -0.123918, 15.682297], [5.176938, 2.615231, 15.983726], [5.188461, 5.303446, 15.983726], [3.808404, 1.221383, 17.816156], [6.526879, -1.46922, 17.816156], [3.794613, 6.671981, 17.816156], [6.526807, 3.953578, 17.852716], [6.540671, 6.671836, 17.816156], [5.145935, 2.588434, 0.010557], [5.161664, 5.334449, 0.010557], [2.455289, -0.145625, 0.010557], [7.907679, 5.318721, 0.010557], [5.167641, -0.123918, 0.010557], [6.526807, 3.953578, 1.910745], [6.540671, 6.671836, 1.947305], [3.808404, 1.221383, 1.947305], [6.526879, -1.46922, 1.947305], [3.794613, 6.671981, 1.947305], [7.876675, 5.291924, 3.779735], [5.167641, -0.123918, 4.081163], [10.6136, 5.333562, 3.779735], [5.188461, 5.303446, 3.779735], [2.428492, -0.114621, 3.779735], [3.287043, -0.400805, 13.650908], [8.162859, 6.150475, 13.650908], [4.890755, 1.75668, 13.650908], [4.329909, 5.58963, 13.650908], [6.526807, 3.953578, 13.952337], [5.167641, -0.123918, 11.781919], [7.350566, -1.743783, 11.818478], [4.069175, 7.495668, 11.818478], [6.266108, 5.848149, 11.818478], [2.984717, 1.495946, 11.818478], [4.369949, 5.598354, 9.88173], [6.526807, 3.953578, 9.88173], [3.247004, -0.40953, 9.88173], [8.171584, 6.110436, 9.88173], [4.88203, 1.796719, 9.88173], [6.266108, 5.848149, 7.944983], [8.421378, 4.214276, 7.944983], [5.167641, -0.123918, 7.981542], [7.350566, -1.743783, 7.944983], [4.069175, 7.495668, 7.944983], [8.162859, 6.150475, 6.112553], [4.890755, 1.75668, 6.112553], [4.329909, 5.58963, 6.112553], [6.526807, 3.953578, 5.811124], [3.287043, -0.400805, 6.112553]]}}, {"cell": "Σ5(100) twist boundary with one Ni", "site": "in place of one Ir, 0.0 Å from site 1, with like sites only 2.50 Å apart, 10 neighbours at 2.46–2.75 Å and the next at 3.49", "energy_from_the_grain_eV": -0.196, "k_mesh": [4, 4, 2], "energy_eV": -1188756.0363306801, "stress_GPa": [[1.9233, 0.0684, -0.0392], [0.0684, 1.8942, 0.1659], [-0.0392, 0.1659, 0.9478]], "total_site_moment_bohr_magnetons": 0.0, "start_made_by": "relaxation in the learned potential PET-OMat", "start_angstrom": {"symbols": ["Ir", "Ir", "Ir", "Ir", "Ir", "Ir", "Ir", "Ir", "Ir", "Ir", "Ir", "Ir", "Ir", "Ir", "Ir", "Ir", "Ir", "Ir", "Ir", "Ir", "Ir", "Ir", "Ir", "Ir", "Ir", "Ir", "Ir", "Ir", "Ir", "Ir", "Ir", "Ir", "Ir", "Ir", "Ir", "Ir", "Ir", "Ir", "Ir", "Ir", "Ir", "Ir", "Ir", "Ir", "Ir", "Ir", "Ir", "Ni", "Ir", "Ir", "Ir", "Ir", "Ir", "Ir", "Ir", "Ir", "Ir", "Ir", "Ir", "Ir", "Ir", "Ir", "Ir", "Ir", "Ir", "Ir", "Ir", "Ir", "Ir", "Ir", "Ir", "Ir", "Ir", "Ir", "Ir", "Ir", "Ir", "Ir", "Ir", "Ir", "Ir", "Ir", "Ir", "Ir", "Ir", "Ir", "Ir", "Ir", "Ir", "Ir", "Ir", "Ir", "Ir", "Ir", "Ir", "Ir", "Ir", "Ir", "Ir", "Ir"], "cell": [[8.154992, -2.718331, 0.0], [2.718331, 8.154992, 0.0], [0.0, 0.0, 19.742347]], "positions": [[7.867373, 2.61253, 15.989351], [2.440116, 2.581726, 15.98939], [2.449997, 5.317834, 15.681905], [10.613202, 5.339396, 15.987324], [7.907691, -0.125314, 15.987713], [9.245613, 3.948705, 17.82541], [3.810255, 3.97506, 17.825467], [6.514537, 1.244358, 17.823339], [1.089531, 1.24434, 17.859345], [9.259624, 1.24327, 17.823906], [10.58364, 5.317212, 0.020792], [7.879058, -0.092793, 0.02182], [7.89247, 2.582362, 0.02042], [2.470866, 2.610062, 0.020696], [2.446729, 5.320286, 0.023604], [1.083244, 1.252222, 1.928217], [9.253229, 1.241426, 1.966535], [9.245712, 3.950061, 1.959503], [3.809763, 3.974524, 1.960211], [6.514384, 1.241235, 1.969031], [2.437021, 2.576987, 3.792897], [2.453504, 5.32102, 4.075401], [5.181491, 2.618047, 3.791796], [7.914142, -0.11796, 3.839622], [7.864495, 2.614217, 3.790834], [8.723417, 2.317022, 13.652411], [2.726005, 3.431045, 13.650245], [10.330474, 4.474385, 13.651593], [7.048012, 0.151088, 13.652226], [1.090249, 1.235816, 13.954673], [2.447398, 5.317937, 11.774986], [4.621982, 3.688399, 11.809566], [6.787045, 2.055928, 11.817483], [8.983916, 0.411191, 11.816803], [8.422691, 4.212403, 11.819796], [7.08935, 0.157053, 9.867542], [1.092636, 1.231794, 9.879265], [8.682046, 2.303585, 9.877339], [2.726929, 3.386159, 9.871409], [10.321292, 4.512462, 9.878038], [8.967853, 0.401336, 7.932733], [2.986771, 1.491002, 7.940052], [2.445509, 5.311219, 7.980796], [4.63434, 3.687159, 7.946007], [6.789401, 2.046066, 7.942605], [2.727237, 3.425742, 6.123134], [10.319421, 4.467937, 6.117868], [7.026009, 0.157285, 6.125057], [1.066255, 1.235593, 5.844907], [8.71791, 2.289194, 6.10403], [2.430413, -0.106924, 15.990137], [7.876526, 5.301051, 15.990338], [5.167022, -0.117843, 15.683918], [5.177199, 2.622471, 15.987229], [5.188656, 5.311666, 15.988092], [3.808551, 1.230797, 17.825443], [6.526824, -1.4609, 17.823208], [3.795107, 6.680527, 17.824084], [6.527531, 3.963668, 17.861303], [6.539582, 6.681568, 17.825449], [5.149182, 2.598184, 0.020836], [5.161286, 5.346371, 0.022203], [2.450152, -0.131492, 0.026443], [7.910336, 5.33076, 0.022884], [5.168142, -0.113158, 0.020605], [6.529696, 3.962919, 1.923383], [6.541429, 6.683922, 1.956008], [3.807256, 1.234484, 1.957241], [6.53008, -1.448469, 1.971734], [3.7909, 6.681956, 1.960194], [7.878455, 5.309261, 3.787284], [5.197672, -0.114303, 4.100115], [10.61377, 5.354135, 3.797331], [5.19286, 5.312592, 3.787645], [2.429293, -0.105871, 3.783727], [3.286087, -0.40222, 13.6526], [8.163122, 6.147839, 13.650755], [4.891775, 1.757049, 13.65132], [4.330561, 5.58532, 13.648749], [6.527348, 3.954244, 13.956053], [5.16788, -0.128177, 11.780655], [7.352891, -1.745352, 11.817335], [4.077522, 7.491759, 11.812713], [6.267179, 5.837443, 11.814126], [2.985117, 1.493289, 11.820749], [4.372952, 5.596128, 9.878751], [6.529613, 3.948164, 9.876973], [3.255618, -0.411528, 9.871477], [8.176234, 6.106893, 9.876246], [4.883678, 1.792327, 9.877053], [6.274368, 5.844656, 7.940885], [8.420667, 4.207153, 7.937777], [5.190519, -0.123054, 7.973465], [7.352978, -1.740335, 7.932784], [4.072071, 7.498048, 7.94025], [8.172497, 6.170708, 6.116278], [4.902365, 1.747738, 6.112111], [4.32883, 5.586776, 6.116436], [6.534364, 3.957571, 5.829535], [3.296488, -0.398021, 6.108528]]}, "relaxed_by_dft_angstrom": {"symbols": ["Ir", "Ir", "Ir", "Ir", "Ir", "Ir", "Ir", "Ir", "Ir", "Ir", "Ir", "Ir", "Ir", "Ir", "Ir", "Ir", "Ir", "Ir", "Ir", "Ir", "Ir", "Ir", "Ir", "Ir", "Ir", "Ir", "Ir", "Ir", "Ir", "Ir", "Ir", "Ir", "Ir", "Ir", "Ir", "Ir", "Ir", "Ir", "Ir", "Ir", "Ir", "Ir", "Ir", "Ir", "Ir", "Ir", "Ir", "Ni", "Ir", "Ir", "Ir", "Ir", "Ir", "Ir", "Ir", "Ir", "Ir", "Ir", "Ir", "Ir", "Ir", "Ir", "Ir", "Ir", "Ir", "Ir", "Ir", "Ir", "Ir", "Ir", "Ir", "Ir", "Ir", "Ir", "Ir", "Ir", "Ir", "Ir", "Ir", "Ir", "Ir", "Ir", "Ir", "Ir", "Ir", "Ir", "Ir", "Ir", "Ir", "Ir", "Ir", "Ir", "Ir", "Ir", "Ir", "Ir", "Ir", "Ir", "Ir", "Ir"], "cell": [[8.154992, -2.718331, 0.0], [2.718331, 8.154992, 0.0], [0.0, 0.0, 19.742347]], "positions": [[7.867796, 2.6142, 15.989012], [2.441524, 2.58294, 15.98984], [2.449995, 5.316921, 15.682534], [10.613407, 5.340019, 15.987877], [7.905642, -0.122573, 15.987632], [9.245417, 3.948873, 17.824967], [3.809794, 3.97784, 17.825424], [6.515051, 1.246195, 17.824836], [1.089706, 1.246959, 17.858082], [9.259839, 1.244775, 17.824396], [10.58354, 5.319583, 0.020512], [7.879501, -0.092439, 0.022476], [7.893188, 2.582627, 0.020359], [2.470601, 2.61042, 0.021825], [2.446962, 5.321499, 0.02368], [1.084478, 1.253887, 1.932455], [9.253674, 1.242003, 1.969277], [9.246204, 3.951723, 1.958153], [3.811215, 3.977378, 1.959115], [6.511676, 1.242331, 1.966068], [2.44245, 2.579218, 3.793697], [2.454318, 5.321603, 4.075362], [5.184009, 2.617554, 3.791696], [7.913341, -0.112285, 3.842082], [7.863573, 2.6139, 3.788397], [8.723116, 2.316465, 13.65203], [2.726742, 3.429142, 13.649774], [10.330533, 4.472642, 13.654126], [7.049768, 0.150682, 13.650012], [1.09218, 1.236103, 13.955485], [2.448094, 5.318622, 11.773746], [4.624027, 3.688267, 11.809904], [6.786444, 2.056452, 11.81574], [8.984604, 0.410259, 11.815493], [8.42391, 4.212271, 11.821228], [7.088762, 0.15532, 9.872406], [1.091809, 1.230093, 9.877163], [8.681245, 2.302783, 9.878451], [2.729766, 3.382781, 9.870584], [10.320925, 4.508714, 9.877507], [8.967225, 0.401472, 7.933948], [2.986523, 1.487711, 7.936421], [2.44484, 5.309447, 7.981235], [4.634159, 3.686529, 7.944062], [6.786563, 2.046031, 7.942658], [2.726001, 3.424124, 6.123826], [10.322319, 4.465768, 6.117538], [7.019856, 0.153183, 6.11807], [1.063747, 1.237462, 5.85068], [8.716978, 2.284141, 6.101056], [2.429815, -0.106445, 15.98965], [7.877489, 5.303765, 15.991895], [5.168018, -0.116183, 15.683274], [5.178089, 2.622892, 15.98756], [5.186855, 5.314064, 15.988748], [3.808781, 1.231039, 17.823367], [6.526485, -1.459806, 17.823649], [3.795364, 6.683, 17.824087], [6.528193, 3.965633, 17.861804], [6.539787, 6.683476, 17.826044], [5.147139, 2.599547, 0.019072], [5.159712, 5.347705, 0.023272], [2.450363, -0.131667, 0.023879], [7.910418, 5.333217, 0.023776], [5.16819, -0.111751, 0.021122], [6.530445, 3.963778, 1.920513], [6.539954, 6.686224, 1.957088], [3.807509, 1.234782, 1.957528], [6.530377, -1.445569, 1.973929], [3.789103, 6.685266, 1.961905], [7.875716, 5.309555, 3.784401], [5.193726, -0.11224, 4.101155], [10.609377, 5.354719, 3.799243], [5.192002, 5.313995, 3.789445], [2.427808, -0.103323, 3.786407], [3.284656, -0.40231, 13.653272], [8.162479, 6.145706, 13.651473], [4.891123, 1.757954, 13.651004], [4.331119, 5.584039, 13.648527], [6.527163, 3.955771, 13.961156], [5.167932, -0.129175, 11.780614], [7.354119, -1.747353, 11.818173], [4.077772, 7.489942, 11.81219], [6.266782, 5.834598, 11.813861], [2.986242, 1.492362, 11.820017], [4.373972, 5.595598, 9.878786], [6.530399, 3.948767, 9.874981], [3.254568, -0.412309, 9.871993], [8.176774, 6.105606, 9.876007], [4.885112, 1.790473, 9.875181], [6.279486, 5.840597, 7.938607], [8.420594, 4.20013, 7.932581], [5.192224, -0.12812, 7.973185], [7.350874, -1.743096, 7.934466], [4.070559, 7.500145, 7.940943], [8.178082, 6.171381, 6.112264], [4.903086, 1.74648, 6.112753], [4.329579, 5.58466, 6.119075], [6.534105, 3.952846, 5.830293], [3.295927, -0.400577, 6.108412]]}}, {"cell": "Σ5(100) twist boundary with one Ni", "site": "in place of one Ir, 0.1 Å from site 2, 12 neighbours at 2.73–2.90 Å and the next at 3.83", "energy_from_the_grain_eV": 0.009, "k_mesh": [4, 4, 2], "energy_eV": -1188755.8380478972, "stress_GPa": [[1.6117, 0.0, -0.0], [0.0, 1.6117, -0.0], [-0.0, -0.0, 0.418]], "total_site_moment_bohr_magnetons": 0.0, "start_made_by": "relaxation in the learned potential PET-OMat", "start_angstrom": {"symbols": ["Ir", "Ir", "Ir", "Ir", "Ir", "Ir", "Ir", "Ir", "Ir", "Ir", "Ir", "Ir", "Ir", "Ir", "Ir", "Ir", "Ir", "Ir", "Ir", "Ir", "Ir", "Ir", "Ir", "Ir", "Ir", "Ir", "Ir", "Ir", "Ir", "Ir", "Ir", "Ir", "Ir", "Ir", "Ir", "Ir", "Ir", "Ir", "Ir", "Ir", "Ir", "Ir", "Ir", "Ir", "Ir", "Ir", "Ir", "Ir", "Ni", "Ir", "Ir", "Ir", "Ir", "Ir", "Ir", "Ir", "Ir", "Ir", "Ir", "Ir", "Ir", "Ir", "Ir", "Ir", "Ir", "Ir", "Ir", "Ir", "Ir", "Ir", "Ir", "Ir", "Ir", "Ir", "Ir", "Ir", "Ir", "Ir", "Ir", "Ir", "Ir", "Ir", "Ir", "Ir", "Ir", "Ir", "Ir", "Ir", "Ir", "Ir", "Ir", "Ir", "Ir", "Ir", "Ir", "Ir", "Ir", "Ir", "Ir", "Ir"], "cell": [[8.154992, -2.718331, 0.0], [2.718331, 8.154992, 0.0], [0.0, 0.0, 19.742347]], "positions": [[7.866473, 2.607789, 15.989865], [2.441005, 2.577384, 15.988991], [2.450028, 5.316212, 15.685563], [10.614043, 5.336709, 15.988991], [7.907186, -0.129473, 15.988991], [9.245761, 3.943888, 17.823484], [3.809288, 3.970205, 17.823484], [6.514366, 1.238809, 17.823484], [1.090863, 1.238716, 17.858825], [9.259362, 1.238495, 17.823672], [10.583123, 5.311777, 0.01914], [7.882255, -0.098551, 0.01914], [7.896417, 2.579536, 0.021711], [2.471927, 2.602316, 0.01914], [2.450028, 5.316212, 0.016644], [1.090863, 1.238716, 1.932967], [9.261093, 1.239069, 1.959776], [9.246004, 3.946635, 1.955904], [3.809046, 3.967458, 1.955904], [6.517113, 1.238567, 1.955904], [2.436965, 2.577203, 3.788182], [2.450028, 5.316212, 4.084719], [5.180899, 2.615746, 3.78892], [7.907368, -0.133513, 3.788182], [7.868823, 2.610422, 3.78892], [8.72307, 2.320219, 13.654771], [2.726434, 3.435759, 13.65422], [10.328614, 4.478334, 13.65422], [7.048813, 0.155956, 13.65422], [1.090863, 1.238716, 13.956339], [2.450028, 5.316212, 11.786252], [4.632081, 3.701246, 11.819513], [6.783325, 2.061603, 11.819513], [8.983906, 0.414819, 11.820251], [8.422967, 4.212846, 11.819513], [7.08885, 0.164708, 9.882563], [1.090863, 1.238716, 9.875404], [8.684891, 2.311673, 9.884258], [2.735185, 3.39572, 9.882563], [10.319864, 4.518373, 9.882563], [8.987476, 0.408759, 7.941687], [2.979237, 1.497095, 7.941687], [2.450028, 5.316212, 7.983497], [4.631265, 3.695664, 7.948658], [6.788908, 2.060786, 7.948658], [2.7237, 3.415298, 6.110999], [10.331348, 4.498795, 6.110999], [7.069274, 0.153221, 6.110999], [1.090863, 1.238716, 5.771081], [8.732105, 2.319582, 6.119916], [2.429532, -0.111426, 15.988991], [7.87678, 5.295995, 15.989865], [5.168359, -0.12045, 15.685563], [5.178267, 2.618096, 15.989865], [5.188575, 5.306304, 15.989865], [3.808974, 1.225208, 17.823672], [6.527743, -1.466108, 17.823672], [3.795686, 6.675596, 17.823672], [6.527524, 3.957046, 17.860202], [6.540682, 6.675284, 17.823484], [5.150014, 2.588154, 0.021711], [5.158631, 5.334556, 0.021711], [2.454462, -0.142348, 0.01914], [7.905035, 5.325939, 0.021711], [5.168359, -0.12045, 0.016644], [6.527524, 3.957046, 1.918823], [6.537936, 6.675526, 1.955904], [3.809547, 1.223477, 1.959776], [6.52717, -1.464377, 1.959776], [3.793955, 6.675023, 1.959776], [7.874148, 5.298346, 3.78892], [5.168359, -0.12045, 4.084719], [10.618083, 5.33689, 3.788182], [5.186225, 5.303671, 3.78892], [2.42935, -0.107385, 3.788182], [3.287906, -0.396855, 13.65422], [8.16435, 6.152592, 13.654771], [4.890698, 1.7615, 13.654771], [4.331978, 5.593874, 13.654771], [6.527524, 3.957046, 13.956781], [5.168359, -0.12045, 11.786252], [7.35142, -1.741565, 11.820251], [4.071142, 7.499273, 11.820251], [6.271723, 5.852489, 11.819513], [2.985298, 1.500666, 11.820251], [4.370157, 5.602419, 9.884258], [6.527524, 3.957046, 9.885691], [3.247868, -0.405607, 9.882563], [8.172898, 6.114414, 9.884258], [4.88215, 1.799678, 9.884258], [6.266141, 5.853306, 7.948658], [8.423783, 4.218429, 7.948658], [5.168359, -0.12045, 7.983497], [7.357481, -1.737995, 7.941687], [4.067572, 7.505334, 7.941687], [8.164987, 6.161626, 6.119916], [4.890061, 1.752465, 6.119916], [4.322943, 5.594511, 6.119916], [6.527524, 3.957046, 5.820138], [3.267444, -0.39412, 6.110999]]}, "relaxed_by_dft_angstrom": {"symbols": ["Ir", "Ir", "Ir", "Ir", "Ir", "Ir", "Ir", "Ir", "Ir", "Ir", "Ir", "Ir", "Ir", "Ir", "Ir", "Ir", "Ir", "Ir", "Ir", "Ir", "Ir", "Ir", "Ir", "Ir", "Ir", "Ir", "Ir", "Ir", "Ir", "Ir", "Ir", "Ir", "Ir", "Ir", "Ir", "Ir", "Ir", "Ir", "Ir", "Ir", "Ir", "Ir", "Ir", "Ir", "Ir", "Ir", "Ir", "Ir", "Ni", "Ir", "Ir", "Ir", "Ir", "Ir", "Ir", "Ir", "Ir", "Ir", "Ir", "Ir", "Ir", "Ir", "Ir", "Ir", "Ir", "Ir", "Ir", "Ir", "Ir", "Ir", "Ir", "Ir", "Ir", "Ir", "Ir", "Ir", "Ir", "Ir", "Ir", "Ir", "Ir", "Ir", "Ir", "Ir", "Ir", "Ir", "Ir", "Ir", "Ir", "Ir", "Ir", "Ir", "Ir", "Ir", "Ir", "Ir", "Ir", "Ir", "Ir", "Ir"], "cell": [[8.154992, -2.718331, 0.0], [2.718331, 8.154992, 0.0], [0.0, 0.0, 19.742347]], "positions": [[7.866799, 2.607045, 15.990755], [2.441148, 2.577716, 15.989011], [2.450028, 5.316212, 15.686174], [10.6139, 5.336377, 15.989011], [7.906855, -0.12933, 15.989011], [9.246416, 3.94462, 17.823197], [3.808632, 3.969473, 17.823197], [6.515098, 1.238155, 17.823197], [1.090863, 1.238716, 17.859429], [9.259885, 1.239244, 17.823365], [10.582181, 5.31144, 0.018202], [7.881918, -0.09761, 0.018202], [7.894192, 2.578769, 0.022037], [2.472868, 2.602652, 0.018202], [2.450028, 5.316212, 0.016736], [1.090863, 1.238716, 1.925962], [9.262651, 1.237868, 1.95941], [9.247641, 3.947708, 1.958228], [3.807407, 3.966384, 1.958228], [6.518186, 1.236929, 1.958228], [2.438116, 2.575715, 3.793274], [2.450028, 5.316212, 4.081013], [5.180473, 2.614596, 3.788682], [7.908855, -0.132362, 3.793274], [7.869974, 2.609995, 3.788682], [8.722806, 2.321349, 13.654956], [2.727368, 3.436091, 13.654082], [10.327681, 4.478001, 13.654082], [7.048479, 0.15689, 13.654082], [1.090863, 1.238716, 13.953726], [2.450028, 5.316212, 11.7862], [4.633424, 3.701226, 11.819677], [6.783345, 2.062946, 11.819677], [8.982566, 0.41548, 11.819453], [8.421624, 4.212867, 11.819677], [7.089024, 0.16548, 9.882317], [1.090863, 1.238716, 9.881742], [8.68523, 2.313782, 9.882387], [2.735958, 3.395546, 9.882317], [10.31909, 4.518546, 9.882317], [8.989736, 0.410084, 7.945359], [2.980562, 1.494835, 7.945359], [2.450028, 5.316212, 7.980826], [4.628753, 3.698875, 7.946065], [6.785695, 2.058275, 7.946065], [2.723849, 3.411553, 6.109547], [10.331199, 4.50254, 6.109547], [7.073018, 0.153372, 6.109547], [1.090863, 1.238716, 5.759872], [8.732051, 2.316947, 6.119178], [2.429863, -0.11157, 15.989011], [7.877526, 5.296321, 15.990755], [5.168359, -0.12045, 15.686174], [5.177522, 2.617772, 15.990755], [5.18825, 5.307048, 15.990755], [3.809722, 1.224685, 17.823365], [6.526996, -1.465585, 17.823365], [3.795163, 6.674849, 17.823365], [6.527524, 3.957046, 17.860771], [6.539951, 6.675938, 17.823197], [5.149247, 2.590378, 0.022037], [5.160856, 5.335323, 0.022037], [2.454799, -0.143289, 0.018202], [7.905801, 5.323715, 0.022037], [5.168359, -0.12045, 0.016736], [6.527524, 3.957046, 1.921545], [6.536862, 6.677163, 1.958228], [3.808346, 1.22192, 1.95941], [6.528371, -1.462819, 1.95941], [3.792398, 6.676224, 1.95941], [7.874576, 5.299497, 3.788682], [5.168359, -0.12045, 4.081013], [10.616932, 5.338377, 3.793274], [5.185074, 5.304098, 3.788682], [2.427862, -0.108538, 3.793274], [3.288238, -0.397789, 13.654082], [8.163221, 6.152328, 13.654956], [4.891827, 1.761764, 13.654956], [4.332242, 5.592743, 13.654956], [6.527524, 3.957046, 13.959886], [5.168359, -0.12045, 11.7862], [7.350759, -1.742904, 11.819453], [4.072482, 7.498612, 11.819453], [6.271704, 5.851146, 11.819677], [2.985958, 1.502004, 11.819453], [4.369819, 5.600311, 9.882387], [6.527524, 3.957046, 9.885866], [3.247693, -0.406379, 9.882317], [8.170788, 6.114752, 9.882387], [4.88426, 1.799341, 9.882387], [6.269353, 5.855817, 7.946065], [8.426295, 4.215217, 7.946065], [5.168359, -0.12045, 7.980826], [7.356155, -1.735734, 7.945359], [4.065313, 7.504008, 7.945359], [8.167623, 6.161573, 6.119178], [4.887425, 1.752519, 6.119178], [4.322997, 5.597145, 6.119178], [6.527524, 3.957046, 5.828099], [3.263699, -0.394271, 6.109547]]}}, {"cell": "Σ5(100) twist boundary with one Ni", "site": "in place of one Ir, 0.0 Å from site 4, 12 neighbours at 2.69–2.71 Å and the next at 3.83", "energy_from_the_grain_eV": 0.04, "k_mesh": [4, 4, 2], "energy_eV": -1188755.804227675, "stress_GPa": [[1.9179, 0.0, -0.0], [0.0, 1.9179, -0.0], [-0.0, -0.0, 0.6931]], "total_site_moment_bohr_magnetons": 0.0, "start_made_by": "relaxation in the learned potential PET-OMat", "start_angstrom": {"symbols": ["Ir", "Ir", "Ir", "Ir", "Ir", "Ir", "Ir", "Ir", "Ir", "Ir", "Ir", "Ir", "Ir", "Ir", "Ir", "Ir", "Ir", "Ir", "Ir", "Ir", "Ir", "Ir", "Ir", "Ir", "Ir", "Ir", "Ir", "Ir", "Ir", "Ir", "Ir", "Ir", "Ir", "Ir", "Ir", "Ir", "Ir", "Ir", "Ir", "Ir", "Ir", "Ir", "Ir", "Ir", "Ir", "Ir", "Ir", "Ir", "Ir", "Ir", "Ir", "Ir", "Ir", "Ir", "Ir", "Ir", "Ir", "Ir", "Ir", "Ir", "Ir", "Ir", "Ir", "Ir", "Ni", "Ir", "Ir", "Ir", "Ir", "Ir", "Ir", "Ir", "Ir", "Ir", "Ir", "Ir", "Ir", "Ir", "Ir", "Ir", "Ir", "Ir", "Ir", "Ir", "Ir", "Ir", "Ir", "Ir", "Ir", "Ir", "Ir", "Ir", "Ir", "Ir", "Ir", "Ir", "Ir", "Ir", "Ir", "Ir"], "cell": [[8.154992, -2.718331, 0.0], [2.718331, 8.154992, 0.0], [0.0, 0.0, 19.742347]], "positions": [[7.85808, 2.594578, 15.998494], [2.453331, 2.569272, 15.998494], [2.450028, 5.316212, 15.687481], [10.601717, 5.344821, 15.998494], [7.911968, -0.130283, 15.991431], [9.243528, 3.94364, 17.822155], [3.811521, 3.970453, 17.822155], [6.505941, 1.233873, 17.833126], [1.090862, 1.238716, 17.860019], [9.259261, 1.236388, 17.822155], [10.587747, 5.317516, 0.015299], [7.865619, -0.088804, 0.015299], [7.885385, 2.580607, 0.015299], [2.467302, 2.596577, 0.015299], [2.450028, 5.316212, 0.015299], [1.090862, 1.238716, 1.912926], [9.259261, 1.236388, 1.95079], [9.243528, 3.94364, 1.95079], [3.811521, 3.970453, 1.95079], [6.505941, 1.233873, 1.939819], [2.453331, 2.569272, 3.77445], [2.450028, 5.316212, 4.085463], [5.178192, 2.623159, 3.781513], [7.911968, -0.130283, 3.781513], [7.85808, 2.594578, 3.77445], [8.723352, 2.324594, 13.661855], [2.723315, 3.434543, 13.661855], [10.331733, 4.479549, 13.661855], [7.047586, 0.156711, 13.659654], [1.090862, 1.238716, 13.959083], [2.450028, 5.316212, 11.789335], [4.631803, 3.695553, 11.825661], [6.788263, 2.062726, 11.825644], [8.984361, 0.416106, 11.825661], [8.423245, 4.21854, 11.825661], [7.088699, 0.165852, 9.886472], [1.090862, 1.238716, 9.886472], [8.684337, 2.313529, 9.886472], [2.73438, 3.395529, 9.886472], [10.320668, 4.518563, 9.886472], [8.984361, 0.416106, 7.947284], [2.985183, 1.499455, 7.9473], [2.450028, 5.316212, 7.983609], [4.631803, 3.695553, 7.947284], [6.788263, 2.062726, 7.9473], [2.723315, 3.434543, 6.111091], [10.331733, 4.479549, 6.111091], [7.047586, 0.156711, 6.113291], [1.090862, 1.238716, 5.813861], [8.723352, 2.324594, 6.111091], [2.42475, -0.110615, 15.991431], [7.876855, 5.290933, 15.991431], [5.168358, -0.12045, 15.715118], [5.178192, 2.623159, 15.991431], [5.196968, 5.319514, 15.998494], [3.814036, 1.217133, 17.833126], [6.522681, -1.458032, 17.833126], [3.795787, 6.677703, 17.822155], [6.527524, 3.957046, 17.860019], [6.549107, 6.68022, 17.833126], [5.136713, 2.576811, 0.015299], [5.169663, 5.333485, 0.015299], [2.471098, -0.152096, 0.015299], [7.918335, 5.337282, 0.015299], [5.168358, -0.12045, 0.015299], [6.527524, 3.957046, 1.912926], [6.549107, 6.68022, 1.939819], [3.814036, 1.217133, 1.939819], [6.522681, -1.458032, 1.939819], [3.795787, 6.677703, 1.95079], [7.876855, 5.290933, 3.781513], [5.168358, -0.12045, 4.057826], [10.601717, 5.344821, 3.77445], [5.196968, 5.319514, 3.77445], [2.42475, -0.110615, 3.781513], [3.289132, -0.39761, 13.659654], [8.16385, 6.155315, 13.659654], [4.891198, 1.758777, 13.659654], [4.331696, 5.589499, 13.661855], [6.527524, 3.957046, 13.959083], [5.168358, -0.12045, 11.788924], [7.351535, -1.740354, 11.825644], [4.070687, 7.497987, 11.825661], [6.266785, 5.851366, 11.825644], [2.985183, 1.499455, 11.825644], [4.37071, 5.600564, 9.886472], [6.527524, 3.957046, 9.886472], [3.248018, -0.406751, 9.886472], [8.172991, 6.114202, 9.886472], [4.882057, 1.799891, 9.886472], [6.266785, 5.851366, 7.9473], [8.423245, 4.21854, 7.947284], [5.168358, -0.12045, 7.984021], [7.351535, -1.740354, 7.9473], [4.070687, 7.497987, 7.947284], [8.16385, 6.155315, 6.113291], [4.891198, 1.758777, 6.113291], [4.331696, 5.589499, 6.111091], [6.527524, 3.957046, 5.813861], [3.289132, -0.39761, 6.113291]]}, "relaxed_by_dft_angstrom": {"symbols": ["Ir", "Ir", "Ir", "Ir", "Ir", "Ir", "Ir", "Ir", "Ir", "Ir", "Ir", "Ir", "Ir", "Ir", "Ir", "Ir", "Ir", "Ir", "Ir", "Ir", "Ir", "Ir", "Ir", "Ir", "Ir", "Ir", "Ir", "Ir", "Ir", "Ir", "Ir", "Ir", "Ir", "Ir", "Ir", "Ir", "Ir", "Ir", "Ir", "Ir", "Ir", "Ir", "Ir", "Ir", "Ir", "Ir", "Ir", "Ir", "Ir", "Ir", "Ir", "Ir", "Ir", "Ir", "Ir", "Ir", "Ir", "Ir", "Ir", "Ir", "Ir", "Ir", "Ir", "Ir", "Ni", "Ir", "Ir", "Ir", "Ir", "Ir", "Ir", "Ir", "Ir", "Ir", "Ir", "Ir", "Ir", "Ir", "Ir", "Ir", "Ir", "Ir", "Ir", "Ir", "Ir", "Ir", "Ir", "Ir", "Ir", "Ir", "Ir", "Ir", "Ir", "Ir", "Ir", "Ir", "Ir", "Ir", "Ir", "Ir"], "cell": [[8.154992, -2.718331, 0.0], [2.718331, 8.154992, 0.0], [0.0, 0.0, 19.742347]], "positions": [[7.856531, 2.593668, 15.997373], [2.454241, 2.567723, 15.997373], [2.450028, 5.316212, 15.688325], [10.600807, 5.34637, 15.997373], [7.911165, -0.129379, 15.992249], [9.241177, 3.942625, 17.821709], [3.813871, 3.971467, 17.821709], [6.506476, 1.233926, 17.831283], [1.090863, 1.238716, 17.861554], [9.260275, 1.234037, 17.821709], [10.583984, 5.31308, 0.015299], [7.859686, -0.090962, 0.015299], [7.889821, 2.576844, 0.015299], [2.471064, 2.601013, 0.015299], [2.450028, 5.316212, 0.015299], [1.090863, 1.238716, 1.91139], [9.260275, 1.234037, 1.951236], [9.241177, 3.942625, 1.951236], [3.813871, 3.971467, 1.951236], [6.506476, 1.233926, 1.941662], [2.454241, 2.567723, 3.775571], [2.450028, 5.316212, 4.08462], [5.177288, 2.622357, 3.780696], [7.911165, -0.129379, 3.780696], [7.856531, 2.593668, 3.775571], [8.72297, 2.326166, 13.662369], [2.721743, 3.434162, 13.662369], [10.333305, 4.47993, 13.662369], [7.04927, 0.156303, 13.660549], [1.090863, 1.238716, 13.96113], [2.450028, 5.316212, 11.789995], [4.632615, 3.696196, 11.824762], [6.788004, 2.06272, 11.825345], [8.985004, 0.415294, 11.824762], [8.422433, 4.217897, 11.824762], [7.087938, 0.166147, 9.886472], [1.090863, 1.238716, 9.886472], [8.684792, 2.311965, 9.886472], [2.735944, 3.395984, 9.886472], [10.319104, 4.518109, 9.886472], [8.985004, 0.415294, 7.948182], [2.985189, 1.499196, 7.9476], [2.450028, 5.316212, 7.982949], [4.632615, 3.696196, 7.948182], [6.788004, 2.06272, 7.9476], [2.721743, 3.434162, 6.110575], [10.333305, 4.47993, 6.110575], [7.04927, 0.156303, 6.112396], [1.090863, 1.238716, 5.811814], [8.72297, 2.326166, 6.110575], [2.425552, -0.11152, 15.992249], [7.87776, 5.291736, 15.992249], [5.168359, -0.12045, 15.705219], [5.177288, 2.622357, 15.992249], [5.198517, 5.320425, 15.997373], [3.813982, 1.217668, 17.831283], [6.522735, -1.458567, 17.831283], [3.794773, 6.680055, 17.821709], [6.527524, 3.957046, 17.861554], [6.548572, 6.680166, 17.831283], [5.13887, 2.570878, 0.015299], [5.165227, 5.337248, 0.015299], [2.477031, -0.149938, 0.015299], [7.916178, 5.343215, 0.015299], [5.168359, -0.12045, 0.015299], [6.527524, 3.957046, 1.91139], [6.548572, 6.680166, 1.941662], [3.813982, 1.217668, 1.941662], [6.522735, -1.458567, 1.941662], [3.794773, 6.680055, 1.951236], [7.87776, 5.291736, 3.780696], [5.168359, -0.12045, 4.067726], [10.600807, 5.34637, 3.775571], [5.198517, 5.320425, 3.775571], [2.425552, -0.11152, 3.780696], [3.287447, -0.397203, 13.660549], [8.163442, 6.153631, 13.660549], [4.891606, 1.760462, 13.660549], [4.332078, 5.587927, 13.662369], [6.527524, 3.957046, 13.96113], [5.168359, -0.12045, 11.791026], [7.351528, -1.740095, 11.825345], [4.070044, 7.498799, 11.824762], [6.267044, 5.851373, 11.825345], [2.985189, 1.499196, 11.825345], [4.370256, 5.602128, 9.886472], [6.527524, 3.957046, 9.886472], [3.248779, -0.407046, 9.886472], [8.173286, 6.114962, 9.886472], [4.881762, 1.79913, 9.886472], [6.267044, 5.851373, 7.9476], [8.422433, 4.217897, 7.948182], [5.168359, -0.12045, 7.981918], [7.351528, -1.740095, 7.9476], [4.070044, 7.498799, 7.948182], [8.163442, 6.153631, 6.112396], [4.891606, 1.760462, 6.112396], [4.332078, 5.587927, 6.110575], [6.527524, 3.957046, 5.811814], [3.287447, -0.397203, 6.112396]]}}], "run_times": ["r²SCAN equation of state in the DFT code (1 atoms): 7 s on 16 vCPUs (AMD EPYC).", "vibrations with the learned potential PET-OMat (108 atoms): 88 s on 16 vCPUs (AMD EPYC).", "search for sites, and vibrations, with the learned potential PET-OMat, 4 runs (88 to 108 atoms): 86 to 213 s each on 16 vCPUs (AMD EPYC).", "r²SCAN relaxation, 15 runs (88 to 108 atoms): 32 to 711 s each on 16 vCPUs (AMD EPYC, Intel Xeon).", "search for the boundary's structure with the learned potential PET-OMat, 3 runs (88 to 100 atoms): 63 to 69 s each on 16 vCPUs (AMD EPYC)."]}